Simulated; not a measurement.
{"material": "Sb in Cu at 600 K", "family": "solutes at the grain boundaries of a chip's metals", "design": {"metal": "Cu", "solute": "Sb", "kelvin": 600}, "subject": "A solute's segregation to high-angle grain boundaries of a metal", "method": "The DFT code: r²SCAN with PAW at 420 eV and Gaussian smearing of 0.2 eV, extrapolated to none, with spin where the host is Ni, and a starting spin on solutes that may keep one. One solute lies in a cube of 108 atoms, or at one of three high-angle boundaries in a periodic bicrystal of 88 to 100. The learned potential PET-OMat (or PET-MAD, for O and F in Ni) picks up to four sites at each, and DFT relaxes them. The boundaries' widths, the harmonic vibrations and the thermal expansion come from such a potential. White and Coghlan's isotherm combines the sites. Each energy is corrected, from DFT's stress, for the strain that the cell would release if the grain could swell or the boundary widen. The boundary's stiffness is the potential's.", "check_against_measurements": {"summary": "Fourteen pairs, eleven in Cu or Ni and one each in Al, Pt and Nb, were compared with tracer diffusion, Auger spectra, microanalysis and boundary energies (among them Divinski and co-workers' on Ag, Bi, Ge and Ni in Cu), whose methods can differ by 0.3 eV, and by 0.9 for Fe in Cu. The change between two solutes, which was tested only in Cu and Ni, was 0.28 eV off, against 0.46 for predicting no change (in Cu alone, 0.27 against 0.34), with 17 of 18 large changes in the right direction, and our values were on average 0.2 eV too strong, and up to 0.5, or 0.7 for Co in Nb, a metal that isn't offered because one of our boundaries in it is unsound. The measured values were about 0.6 of ours, so the error grows with the strength, and none stronger than −1.1 eV was checked outside Fe. In Fe, which isn't offered, ten pairs did worse than predicting no change (0.55 against 0.35). Six more pairs, whose measurements are probably only bounds, came out 0.2 to 0.7 eV stronger than those, and nothing checks a solute in Ag, the deepest site or the added volume. The clean boundaries' energies, which the reports print, failed a check against hot metals (0.92 J/m² in Cu, against 0.63).", "properties": {"free energy of segregation to the boundaries": {"bar": "missed, with an error in a change of 0.28 eV on the fourteen pairs that we picked after seeing the measurements and before calculating, which is just at the bar and beats the 0.46 of predicting no change, and of 0.47 eV, with 12 of 18 large changes in the right direction, under the rules as first written, where predicting no change gives 0.39", "least_change_taken_as_resolved": "0.55 eV"}}, "failed": {"a clean boundary's energy": "an error in a change of 0.60 in the logarithm, against a bar of 0.30 and 0.50 for predicting no change"}}, "limits": "Three ordered boundaries stand for a polycrystal's. The sites fill independently, so solutes neither attract nor repel one another, beyond their own images 7 to 10 Å away. Whether the solute would dissolve or precipitate isn't tested. A site is set aside if the boundary rebuilds around it and stays so without the solute. In the small cell one grain can slide about 1 Å towards a solute. Such sites are kept, and their number is rough. A solute with no preference comes out near −0.05 eV, since the sites that are counted can make several monolayers. A solute with spin starts from one state in each cell, and no lower one is sought. In test cells of non-magnetic metals, of which only Cu's had a grain boundary, other starts lowered none by more than 0.13 eV, except Co in Au (0.7 eV).", "values": [{"property": "volume that one dissolved atom adds", "value": 11.55, "unit": "Å³"}, {"property": "free energy of segregation to the boundaries", "value": -0.717, "unit": "eV"}, {"property": "segregation energy at the deepest site that was calculated", "value": -1.094, "unit": "eV"}], "free_energy_of_segregation_eV_by_kelvin": {"400": -0.739, "500": -0.728, "600": -0.717, "700": -0.705, "800": -0.691, "900": -0.678}, "report": "Cu is fcc here, with a = 3.577 Å and a bulk modulus of 163 GPa.\nIn the grain, Sb (in place of one Cu, 12 neighbours at 2.62 Å and the next at 3.61) changes the volume by +11.55 Å³, or +101% of one Cu atom's. The learned potential PET-OMat relaxed that cell, and r²SCAN's forces on it were too small to ask for a further step.\nThe energy to move one Sb from the grain to each site, without vibrations, so that a negative one attracts it. The learned potential PET-OMat picked and first relaxed these sites, and r²SCAN in the DFT code relaxed them further wherever its forces asked for that. A site's number names a place in that clean boundary, and is the same for every solute in this metal. Its count can take in other sites that are nearly alike.\n  Σ5(210) tilt, clean 1.04 J/m² at 0 K:\n    -1.09 eV, counted as 7.0 sites/nm² (in place of one Cu, 0.0 Å from site 3, 12 neighbours at 2.69–2.77 Å and the next at 3.57)\n    -0.80 eV, counted as 14.0 sites/nm² (in place of one Cu, 0.1 Å from site 1, with like sites only 2.27 Å apart, 10 neighbours at 2.38–2.81 Å and the next at 3.48)\n    -0.69 eV, counted as 14.0 sites/nm² (in place of one Cu, 0.4 Å from site 2, 12 neighbours at 2.55–3.07 Å and the next at 3.36)\n  Σ9(221) tilt, clean 0.86 J/m² at 0 K:\n    -0.46 eV, counted as 10.4 sites/nm² (in place of one Cu, 0.2 Å from site 5, with like sites only 2.53 Å apart, 12 neighbours at 2.57–2.96 Å and the next at 3.31)\n    -0.42 eV, counted as 5.2 sites/nm² (in place of one Cu, 0.0 Å from site 2, with like sites only 2.53 Å apart, 10 neighbours at 2.51–2.65 Å and the next at 3.41)\n    -0.36 eV, counted as 10.4 sites/nm² (in place of one Cu, 0.2 Å from site 3, with like sites only 2.53 Å apart, 11 neighbours at 2.45–2.92 Å and the next at 3.43)\n    Sites set aside, since the metal stayed rebuilt in the potential once the solute was gone: 2.\n  Σ5(100) twist, clean 0.87 J/m² at 0 K:\n    -0.81 eV, counted as 6.3 sites/nm² (in place of one Cu, 0.0 Å from site 2, 12 neighbours at 2.70–2.72 Å and the next at 3.52)\n    -0.79 eV, counted as 6.3 sites/nm² (in place of one Cu, 0.2 Å from site 4, 12 neighbours at 2.68–2.72 Å and the next at 3.53)\n    -0.66 eV, counted as 25.0 sites/nm² (in place of one Cu, 0.2 Å from site 1, with like sites only 2.35 Å apart, 11 neighbours at 2.49–2.98 Å and the next at 3.27)\nTo the three boundaries together, at 600 K and a quarter of a monolayer, the free energy of segregation is -0.72 eV. It would be -0.81 without the vibrations and thermal expansion, which are the learned potential's, on the structures that it relaxed.", "cells": [{"cell": "clean grain", "dft_version": "0.2.0", "k_mesh": [6, 6, 6], "energy_eV": -716173.368090774, "stress_GPa": [[-0.0239, 0.0, -0.0], [0.0, -0.0239, -0.0], [-0.0, -0.0, -0.0239]], "total_site_moment_bohr_magnetons": 0.0, "start_made_by": "the ideal lattice", "start_angstrom": {"symbols": ["Cu", "Cu", "Cu", "Cu", "Cu", "Cu", "Cu", "Cu", "Cu", "Cu", "Cu", "Cu", "Cu", "Cu", "Cu", "Cu", "Cu", "Cu", "Cu", "Cu", "Cu", "Cu", "Cu", "Cu", "Cu", "Cu", "Cu", "Cu", "Cu", "Cu", "Cu", "Cu", "Cu", "Cu", "Cu", "Cu", "Cu", "Cu", "Cu", "Cu", "Cu", "Cu", "Cu", "Cu", "Cu", "Cu", "Cu", "Cu", "Cu", "Cu", "Cu", "Cu", "Cu", "Cu", "Cu", "Cu", "Cu", "Cu", "Cu", "Cu", "Cu", "Cu", "Cu", "Cu", "Cu", "Cu", "Cu", "Cu", "Cu", "Cu", "Cu", "Cu", "Cu", "Cu", "Cu", "Cu", "Cu", "Cu", "Cu", "Cu", "Cu", "Cu", "Cu", "Cu", "Cu", "Cu", "Cu", "Cu", "Cu", "Cu", "Cu", "Cu", "Cu", "Cu", "Cu", "Cu", "Cu", "Cu", "Cu", "Cu", "Cu", "Cu", "Cu", "Cu", "Cu", "Cu", "Cu", "Cu"], "cell": [[10.7304, 0.0, 0.0], [0.0, 10.7304, 0.0], [0.0, 0.0, 10.7304]], "positions": [[0.0, 0.0, 0.0], [0.0, 1.7884, 1.7884], [1.7884, 0.0, 1.7884], [1.7884, 1.7884, 0.0], [0.0, 0.0, 3.5768], [0.0, 1.7884, 5.3652], [1.7884, 0.0, 5.3652], [1.7884, 1.7884, 3.5768], [0.0, 0.0, 7.1536], [0.0, 1.7884, 8.942], [1.7884, 0.0, 8.942], [1.7884, 1.7884, 7.1536], [0.0, 3.5768, 0.0], [0.0, 5.3652, 1.7884], [1.7884, 3.5768, 1.7884], [1.7884, 5.3652, 0.0], [0.0, 3.5768, 3.5768], [0.0, 5.3652, 5.3652], [1.7884, 3.5768, 5.3652], [1.7884, 5.3652, 3.5768], [0.0, 3.5768, 7.1536], [0.0, 5.3652, 8.942], [1.7884, 3.5768, 8.942], [1.7884, 5.3652, 7.1536], [0.0, 7.1536, 0.0], [0.0, 8.942, 1.7884], [1.7884, 7.1536, 1.7884], [1.7884, 8.942, 0.0], [0.0, 7.1536, 3.5768], [0.0, 8.942, 5.3652], [1.7884, 7.1536, 5.3652], [1.7884, 8.942, 3.5768], [0.0, 7.1536, 7.1536], [0.0, 8.942, 8.942], [1.7884, 7.1536, 8.942], [1.7884, 8.942, 7.1536], [3.5768, 0.0, 0.0], [3.5768, 1.7884, 1.7884], [5.3652, 0.0, 1.7884], [5.3652, 1.7884, 0.0], [3.5768, 0.0, 3.5768], [3.5768, 1.7884, 5.3652], [5.3652, 0.0, 5.3652], [5.3652, 1.7884, 3.5768], [3.5768, 0.0, 7.1536], [3.5768, 1.7884, 8.942], [5.3652, 0.0, 8.942], [5.3652, 1.7884, 7.1536], [3.5768, 3.5768, 0.0], [3.5768, 5.3652, 1.7884], [5.3652, 3.5768, 1.7884], [5.3652, 5.3652, 0.0], [3.5768, 3.5768, 3.5768], [3.5768, 5.3652, 5.3652], [5.3652, 3.5768, 5.3652], [5.3652, 5.3652, 3.5768], [3.5768, 3.5768, 7.1536], [3.5768, 5.3652, 8.942], [5.3652, 3.5768, 8.942], [5.3652, 5.3652, 7.1536], [3.5768, 7.1536, 0.0], [3.5768, 8.942, 1.7884], [5.3652, 7.1536, 1.7884], [5.3652, 8.942, 0.0], [3.5768, 7.1536, 3.5768], [3.5768, 8.942, 5.3652], [5.3652, 7.1536, 5.3652], [5.3652, 8.942, 3.5768], [3.5768, 7.1536, 7.1536], [3.5768, 8.942, 8.942], [5.3652, 7.1536, 8.942], [5.3652, 8.942, 7.1536], [7.1536, 0.0, 0.0], [7.1536, 1.7884, 1.7884], [8.942, 0.0, 1.7884], [8.942, 1.7884, 0.0], [7.1536, 0.0, 3.5768], [7.1536, 1.7884, 5.3652], [8.942, 0.0, 5.3652], [8.942, 1.7884, 3.5768], [7.1536, 0.0, 7.1536], [7.1536, 1.7884, 8.942], [8.942, 0.0, 8.942], [8.942, 1.7884, 7.1536], [7.1536, 3.5768, 0.0], [7.1536, 5.3652, 1.7884], [8.942, 3.5768, 1.7884], [8.942, 5.3652, 0.0], [7.1536, 3.5768, 3.5768], [7.1536, 5.3652, 5.3652], [8.942, 3.5768, 5.3652], [8.942, 5.3652, 3.5768], [7.1536, 3.5768, 7.1536], [7.1536, 5.3652, 8.942], [8.942, 3.5768, 8.942], [8.942, 5.3652, 7.1536], [7.1536, 7.1536, 0.0], [7.1536, 8.942, 1.7884], [8.942, 7.1536, 1.7884], [8.942, 8.942, 0.0], [7.1536, 7.1536, 3.5768], [7.1536, 8.942, 5.3652], [8.942, 7.1536, 5.3652], [8.942, 8.942, 3.5768], [7.1536, 7.1536, 7.1536], [7.1536, 8.942, 8.942], [8.942, 7.1536, 8.942], [8.942, 8.942, 7.1536]]}, "relaxed_by_dft_angstrom": {"symbols": ["Cu", "Cu", "Cu", "Cu", "Cu", "Cu", "Cu", "Cu", "Cu", "Cu", "Cu", "Cu", "Cu", "Cu", "Cu", "Cu", "Cu", "Cu", "Cu", "Cu", "Cu", "Cu", "Cu", "Cu", "Cu", "Cu", "Cu", "Cu", "Cu", "Cu", "Cu", "Cu", "Cu", "Cu", "Cu", "Cu", "Cu", "Cu", "Cu", "Cu", "Cu", "Cu", "Cu", "Cu", "Cu", "Cu", "Cu", "Cu", "Cu", "Cu", "Cu", "Cu", "Cu", "Cu", "Cu", "Cu", "Cu", "Cu", "Cu", "Cu", "Cu", "Cu", "Cu", "Cu", "Cu", "Cu", "Cu", "Cu", "Cu", "Cu", "Cu", "Cu", "Cu", "Cu", "Cu", "Cu", "Cu", "Cu", "Cu", "Cu", "Cu", "Cu", "Cu", "Cu", "Cu", "Cu", "Cu", "Cu", "Cu", "Cu", "Cu", "Cu", "Cu", "Cu", "Cu", "Cu", "Cu", "Cu", "Cu", "Cu", "Cu", "Cu", "Cu", "Cu", "Cu", "Cu", "Cu", "Cu"], "cell": [[10.7304, 0.0, 0.0], [0.0, 10.7304, 0.0], [0.0, 0.0, 10.7304]], "positions": [[-0.0, -0.0, -0.0], [-0.0, 1.7884, 1.7884], [1.7884, -0.0, 1.7884], [1.7884, 1.7884, -0.0], [-0.0, -0.0, 3.5768], [-0.0, 1.7884, 5.3652], [1.7884, -0.0, 5.3652], [1.7884, 1.7884, 3.5768], [-0.0, -0.0, 7.1536], [-0.0, 1.7884, 8.942], [1.7884, -0.0, 8.942], [1.7884, 1.7884, 7.1536], [-0.0, 3.5768, -0.0], [-0.0, 5.3652, 1.7884], [1.7884, 3.5768, 1.7884], [1.7884, 5.3652, -0.0], [-0.0, 3.5768, 3.5768], [-0.0, 5.3652, 5.3652], [1.7884, 3.5768, 5.3652], [1.7884, 5.3652, 3.5768], [-0.0, 3.5768, 7.1536], [-0.0, 5.3652, 8.942], [1.7884, 3.5768, 8.942], [1.7884, 5.3652, 7.1536], [-0.0, 7.1536, -0.0], [-0.0, 8.942, 1.7884], [1.7884, 7.1536, 1.7884], [1.7884, 8.942, -0.0], [-0.0, 7.1536, 3.5768], [-0.0, 8.942, 5.3652], [1.7884, 7.1536, 5.3652], [1.7884, 8.942, 3.5768], [-0.0, 7.1536, 7.1536], [-0.0, 8.942, 8.942], [1.7884, 7.1536, 8.942], [1.7884, 8.942, 7.1536], [3.5768, -0.0, -0.0], [3.5768, 1.7884, 1.7884], [5.3652, -0.0, 1.7884], [5.3652, 1.7884, -0.0], [3.5768, -0.0, 3.5768], [3.5768, 1.7884, 5.3652], [5.3652, -0.0, 5.3652], [5.3652, 1.7884, 3.5768], [3.5768, -0.0, 7.1536], [3.5768, 1.7884, 8.942], [5.3652, -0.0, 8.942], [5.3652, 1.7884, 7.1536], [3.5768, 3.5768, -0.0], [3.5768, 5.3652, 1.7884], [5.3652, 3.5768, 1.7884], [5.3652, 5.3652, -0.0], [3.5768, 3.5768, 3.5768], [3.5768, 5.3652, 5.3652], [5.3652, 3.5768, 5.3652], [5.3652, 5.3652, 3.5768], [3.5768, 3.5768, 7.1536], [3.5768, 5.3652, 8.942], [5.3652, 3.5768, 8.942], [5.3652, 5.3652, 7.1536], [3.5768, 7.1536, -0.0], [3.5768, 8.942, 1.7884], [5.3652, 7.1536, 1.7884], [5.3652, 8.942, -0.0], [3.5768, 7.1536, 3.5768], [3.5768, 8.942, 5.3652], [5.3652, 7.1536, 5.3652], [5.3652, 8.942, 3.5768], [3.5768, 7.1536, 7.1536], [3.5768, 8.942, 8.942], [5.3652, 7.1536, 8.942], [5.3652, 8.942, 7.1536], [7.1536, -0.0, -0.0], [7.1536, 1.7884, 1.7884], [8.942, -0.0, 1.7884], [8.942, 1.7884, -0.0], [7.1536, -0.0, 3.5768], [7.1536, 1.7884, 5.3652], [8.942, -0.0, 5.3652], [8.942, 1.7884, 3.5768], [7.1536, -0.0, 7.1536], [7.1536, 1.7884, 8.942], [8.942, -0.0, 8.942], [8.942, 1.7884, 7.1536], [7.1536, 3.5768, -0.0], [7.1536, 5.3652, 1.7884], [8.942, 3.5768, 1.7884], [8.942, 5.3652, -0.0], [7.1536, 3.5768, 3.5768], [7.1536, 5.3652, 5.3652], [8.942, 3.5768, 5.3652], [8.942, 5.3652, 3.5768], [7.1536, 3.5768, 7.1536], [7.1536, 5.3652, 8.942], [8.942, 3.5768, 8.942], [8.942, 5.3652, 7.1536], [7.1536, 7.1536, -0.0], [7.1536, 8.942, 1.7884], [8.942, 7.1536, 1.7884], [8.942, 8.942, -0.0], [7.1536, 7.1536, 3.5768], [7.1536, 8.942, 5.3652], [8.942, 7.1536, 5.3652], [8.942, 8.942, 3.5768], [7.1536, 7.1536, 7.1536], [7.1536, 8.942, 8.942], [8.942, 7.1536, 8.942], [8.942, 8.942, 7.1536]]}}, {"cell": "grain with one Sb", "site": "in place of one Cu, 12 neighbours at 2.62 Å and the next at 3.61", "energy_from_the_grain_eV": 0.0, "k_mesh": [6, 6, 6], "energy_eV": -716040.4717369382, "stress_GPa": [[-1.5496, 0.0, 0.0], [0.0, -1.5496, 0.0], [0.0, 0.0, -1.5496]], "total_site_moment_bohr_magnetons": 0.0, "start_made_by": "relaxation in the learned potential PET-OMat", "start_angstrom": {"symbols": ["Sb", "Cu", "Cu", "Cu", "Cu", "Cu", "Cu", "Cu", "Cu", "Cu", "Cu", "Cu", "Cu", "Cu", "Cu", "Cu", "Cu", "Cu", "Cu", "Cu", "Cu", "Cu", "Cu", "Cu", "Cu", "Cu", "Cu", "Cu", "Cu", "Cu", "Cu", "Cu", "Cu", "Cu", "Cu", "Cu", "Cu", "Cu", "Cu", "Cu", "Cu", "Cu", "Cu", "Cu", "Cu", "Cu", "Cu", "Cu", "Cu", "Cu", "Cu", "Cu", "Cu", "Cu", "Cu", "Cu", "Cu", "Cu", "Cu", "Cu", "Cu", "Cu", "Cu", "Cu", "Cu", "Cu", "Cu", "Cu", "Cu", "Cu", "Cu", "Cu", "Cu", "Cu", "Cu", "Cu", "Cu", "Cu", "Cu", "Cu", "Cu", "Cu", "Cu", "Cu", "Cu", "Cu", "Cu", "Cu", "Cu", "Cu", "Cu", "Cu", "Cu", "Cu", "Cu", "Cu", "Cu", "Cu", "Cu", "Cu", "Cu", "Cu", "Cu", "Cu", "Cu", "Cu", "Cu", "Cu"], "cell": [[10.7304, 0.0, 0.0], [0.0, 10.7304, 0.0], [0.0, 0.0, 10.7304]], "positions": [[0.001141, 0.002503, 0.005775], [0.001141, 1.853746, 1.857018], [1.852384, 0.002503, 1.857018], [1.852384, 1.853746, 0.005775], [0.001141, 0.002503, 3.613184], [0.001141, 1.80093, 5.370975], [1.799568, 0.002503, 5.370975], [1.801375, 1.802737, 3.600123], [0.001141, 0.002503, 7.128766], [0.001141, 1.853746, 8.884932], [1.852384, 0.002503, 8.884932], [1.801375, 1.802737, 7.141827], [0.001141, 3.609912, 0.005775], [0.001141, 5.367703, 1.804202], [1.801375, 3.596851, 1.806009], [1.799568, 5.367703, 0.005775], [0.001141, 3.597396, 3.600668], [0.001141, 5.367703, 5.370975], [1.7968, 3.586781, 5.370975], [1.7968, 5.367703, 3.590053], [0.001141, 3.597396, 7.141282], [0.001141, 5.367703, 8.937748], [1.801375, 3.596851, 8.935942], [1.7968, 5.367703, 7.151897], [0.001141, 7.125494, 0.005775], [0.001141, 8.88166, 1.857018], [1.801375, 7.138555, 1.806009], [1.852384, 8.88166, 0.005775], [0.001141, 7.13801, 3.600668], [0.001141, 8.934476, 5.370975], [1.7968, 7.148625, 5.370975], [1.801375, 8.93267, 3.600123], [0.001141, 7.13801, 7.141282], [0.001141, 8.88166, 8.884932], [1.801375, 7.138555, 8.935942], [1.801375, 8.93267, 7.141827], [3.608551, 0.002503, 0.005775], [3.59549, 1.802737, 1.806009], [5.366341, 0.002503, 1.804202], [5.366341, 1.80093, 0.005775], [3.596034, 0.002503, 3.600668], [3.585419, 1.798162, 5.370975], [5.366341, 0.002503, 5.370975], [5.366341, 1.798162, 3.590053], [3.596034, 0.002503, 7.141282], [3.59549, 1.802737, 8.935942], [5.366341, 0.002503, 8.937748], [5.366341, 1.798162, 7.151897], [3.596034, 3.597396, 0.005775], [3.585419, 5.367703, 1.801434], [5.366341, 3.586781, 1.801434], [5.366341, 5.367703, 0.005775], [3.58478, 3.586142, 3.589414], [3.583118, 5.367703, 5.370975], [5.366341, 3.58448, 5.370975], [5.366341, 5.367703, 3.587752], [3.58478, 3.586142, 7.152536], [3.585419, 5.367703, 8.940516], [5.366341, 3.586781, 8.940516], [5.366341, 5.367703, 7.154198], [3.596034, 7.13801, 0.005775], [3.59549, 8.93267, 1.806009], [5.366341, 7.148625, 1.801434], [5.366341, 8.934476, 0.005775], [3.58478, 7.149264, 3.589414], [3.585419, 8.937244, 5.370975], [5.366341, 7.150926, 5.370975], [5.366341, 8.937244, 3.590053], [3.58478, 7.149264, 7.152536], [3.59549, 8.93267, 8.935942], [5.366341, 7.148625, 8.940516], [5.366341, 8.937244, 7.151897], [7.124132, 0.002503, 0.005775], [7.137193, 1.802737, 1.806009], [8.880299, 0.002503, 1.857018], [8.880299, 1.853746, 0.005775], [7.136649, 0.002503, 3.600668], [7.147264, 1.798162, 5.370975], [8.933115, 0.002503, 5.370975], [8.931308, 1.802737, 3.600123], [7.136649, 0.002503, 7.141282], [7.137193, 1.802737, 8.935942], [8.880299, 0.002503, 8.884932], [8.931308, 1.802737, 7.141827], [7.136649, 3.597396, 0.005775], [7.147264, 5.367703, 1.801434], [8.931308, 3.596851, 1.806009], [8.933115, 5.367703, 0.005775], [7.147903, 3.586142, 3.589414], [7.149565, 5.367703, 5.370975], [8.935883, 3.586781, 5.370975], [8.935883, 5.367703, 3.590053], [7.147903, 3.586142, 7.152536], [7.147264, 5.367703, 8.940516], [8.931308, 3.596851, 8.935942], [8.935883, 5.367703, 7.151897], [7.136649, 7.13801, 0.005775], [7.137193, 8.93267, 1.806009], [8.931308, 7.138555, 1.806009], [8.880299, 8.88166, 0.005775], [7.147903, 7.149264, 3.589414], [7.147264, 8.937244, 5.370975], [8.935883, 7.148625, 5.370975], [8.931308, 8.93267, 3.600123], [7.147903, 7.149264, 7.152536], [7.137193, 8.93267, 8.935942], [8.931308, 7.138555, 8.935942], [8.931308, 8.93267, 7.141827]]}, "relaxed_by_dft_angstrom": {"symbols": ["Sb", "Cu", "Cu", "Cu", "Cu", "Cu", "Cu", "Cu", "Cu", "Cu", "Cu", "Cu", "Cu", "Cu", "Cu", "Cu", "Cu", "Cu", "Cu", "Cu", "Cu", "Cu", "Cu", "Cu", "Cu", "Cu", "Cu", "Cu", "Cu", "Cu", "Cu", "Cu", "Cu", "Cu", "Cu", "Cu", "Cu", "Cu", "Cu", "Cu", "Cu", "Cu", "Cu", "Cu", "Cu", "Cu", "Cu", "Cu", "Cu", "Cu", "Cu", "Cu", "Cu", "Cu", "Cu", "Cu", "Cu", "Cu", "Cu", "Cu", "Cu", "Cu", "Cu", "Cu", "Cu", "Cu", "Cu", "Cu", "Cu", "Cu", "Cu", "Cu", "Cu", "Cu", "Cu", "Cu", "Cu", "Cu", "Cu", "Cu", "Cu", "Cu", "Cu", "Cu", "Cu", "Cu", "Cu", "Cu", "Cu", "Cu", "Cu", "Cu", "Cu", "Cu", "Cu", "Cu", "Cu", "Cu", "Cu", "Cu", "Cu", "Cu", "Cu", "Cu", "Cu", "Cu", "Cu", "Cu"], "cell": [[10.7304, 0.0, 0.0], [0.0, 10.7304, 0.0], [0.0, 0.0, 10.7304]], "positions": [[0.001141, 0.002503, 0.005775], [0.001141, 1.853746, 1.857018], [1.852384, 0.002503, 1.857018], [1.852384, 1.853746, 0.005775], [0.001141, 0.002503, 3.613184], [0.001141, 1.80093, 5.370975], [1.799568, 0.002503, 5.370975], [1.801375, 1.802737, 3.600123], [0.001141, 0.002503, 7.128766], [0.001141, 1.853746, 8.884932], [1.852384, 0.002503, 8.884932], [1.801375, 1.802737, 7.141827], [0.001141, 3.609912, 0.005775], [0.001141, 5.367703, 1.804202], [1.801375, 3.596851, 1.806009], [1.799568, 5.367703, 0.005775], [0.001141, 3.597396, 3.600668], [0.001141, 5.367703, 5.370975], [1.7968, 3.586781, 5.370975], [1.7968, 5.367703, 3.590053], [0.001141, 3.597396, 7.141282], [0.001141, 5.367703, 8.937748], [1.801375, 3.596851, 8.935942], [1.7968, 5.367703, 7.151897], [0.001141, 7.125494, 0.005775], [0.001141, 8.88166, 1.857018], [1.801375, 7.138555, 1.806009], [1.852384, 8.88166, 0.005775], [0.001141, 7.13801, 3.600668], [0.001141, 8.934476, 5.370975], [1.7968, 7.148625, 5.370975], [1.801375, 8.93267, 3.600123], [0.001141, 7.13801, 7.141282], [0.001141, 8.88166, 8.884932], [1.801375, 7.138555, 8.935942], [1.801375, 8.93267, 7.141827], [3.60855, 0.002503, 0.005775], [3.59549, 1.802737, 1.806009], [5.366341, 0.002503, 1.804202], [5.366341, 1.80093, 0.005775], [3.596034, 0.002503, 3.600668], [3.585419, 1.798162, 5.370975], [5.366341, 0.002503, 5.370975], [5.366341, 1.798162, 3.590053], [3.596034, 0.002503, 7.141282], [3.59549, 1.802737, 8.935942], [5.366341, 0.002503, 8.937748], [5.366341, 1.798162, 7.151897], [3.596034, 3.597396, 0.005775], [3.585419, 5.367703, 1.801434], [5.366341, 3.586781, 1.801434], [5.366341, 5.367703, 0.005775], [3.58478, 3.586142, 3.589414], [3.583118, 5.367703, 5.370975], [5.366341, 3.58448, 5.370975], [5.366341, 5.367703, 3.587752], [3.58478, 3.586142, 7.152536], [3.585419, 5.367703, 8.940516], [5.366341, 3.586781, 8.940516], [5.366341, 5.367703, 7.154198], [3.596034, 7.13801, 0.005775], [3.59549, 8.93267, 1.806009], [5.366341, 7.148625, 1.801434], [5.366341, 8.934476, 0.005775], [3.58478, 7.149264, 3.589414], [3.585419, 8.937244, 5.370975], [5.366341, 7.150926, 5.370975], [5.366341, 8.937244, 3.590053], [3.58478, 7.149264, 7.152536], [3.59549, 8.93267, 8.935942], [5.366341, 7.148625, 8.940516], [5.366341, 8.937244, 7.151897], [7.124132, 0.002503, 0.005775], [7.137193, 1.802737, 1.806009], [8.880298, 0.002503, 1.857018], [8.880298, 1.853746, 0.005775], [7.136649, 0.002503, 3.600668], [7.147264, 1.798162, 5.370975], [8.933114, 0.002503, 5.370975], [8.931308, 1.802737, 3.600123], [7.136649, 0.002503, 7.141282], [7.137193, 1.802737, 8.935942], [8.880298, 0.002503, 8.884932], [8.931308, 1.802737, 7.141827], [7.136649, 3.597396, 0.005775], [7.147264, 5.367703, 1.801434], [8.931308, 3.596851, 1.806009], [8.933114, 5.367703, 0.005775], [7.147903, 3.586142, 3.589414], [7.149564, 5.367703, 5.370975], [8.935882, 3.586781, 5.370975], [8.935882, 5.367703, 3.590053], [7.147903, 3.586142, 7.152536], [7.147264, 5.367703, 8.940516], [8.931308, 3.596851, 8.935942], [8.935882, 5.367703, 7.151897], [7.136649, 7.13801, 0.005775], [7.137193, 8.93267, 1.806009], [8.931308, 7.138555, 1.806009], [8.880298, 8.88166, 0.005775], [7.147903, 7.149264, 3.589414], [7.147264, 8.937244, 5.370975], [8.935882, 7.148625, 5.370975], [8.931308, 8.93267, 3.600123], [7.147903, 7.149264, 7.152536], [7.137193, 8.93267, 8.935942], [8.931308, 7.138555, 8.935942], [8.931308, 8.93267, 7.141827]]}}, {"cell": "clean Σ5(210) tilt boundary", "dft_version": "0.2.0", "k_mesh": [5, 4, 2], "energy_eV": -583541.2245810655, "stress_GPa": [[1.6863, 0.0022, -0.0422], [0.0022, 2.2322, -0.0148], [-0.0422, -0.0148, 0.4077]], "total_site_moment_bohr_magnetons": 0.0, "start_made_by": "relaxation in the learned potential PET-OMat", "start_angstrom": {"symbols": ["Cu", "Cu", "Cu", "Cu", "Cu", "Cu", "Cu", "Cu", "Cu", "Cu", "Cu", "Cu", "Cu", "Cu", "Cu", "Cu", "Cu", "Cu", "Cu", "Cu", "Cu", "Cu", "Cu", "Cu", "Cu", "Cu", "Cu", "Cu", "Cu", "Cu", "Cu", "Cu", "Cu", "Cu", "Cu", "Cu", "Cu", "Cu", "Cu", "Cu", "Cu", "Cu", "Cu", "Cu", "Cu", "Cu", "Cu", "Cu", "Cu", "Cu", "Cu", "Cu", "Cu", "Cu", "Cu", "Cu", "Cu", "Cu", "Cu", "Cu", "Cu", "Cu", "Cu", "Cu", "Cu", "Cu", "Cu", "Cu", "Cu", "Cu", "Cu", "Cu", "Cu", "Cu", "Cu", "Cu", "Cu", "Cu", "Cu", "Cu", "Cu", "Cu", "Cu", "Cu", "Cu", "Cu", "Cu", "Cu"], "cell": [[7.1536, 0.0, 0.0], [0.0, 7.997968, -0.0], [1.758593, 0.866447, 18.300013]], "positions": [[3.562939, 0.94351, 14.136372], [5.345896, 2.512504, 15.267033], [3.558247, 4.099285, 15.811182], [3.557075, 1.659672, 16.693875], [5.344671, 3.305756, 17.542357], [7.162472, 0.019972, 0.011272], [1.796867, 1.599619, 0.7802], [3.584463, 3.245703, 1.628682], [3.583291, 0.806091, 2.511375], [1.795642, 2.392871, 3.055524], [1.790199, 7.960849, 4.186185], [5.35631, 2.478692, 12.999108], [3.5673, 4.066663, 12.468196], [3.568505, 1.630725, 11.571535], [5.35801, 3.269943, 10.727348], [1.781552, 0.850951, 9.980081], [3.570769, 2.452688, 9.161279], [5.359986, 4.054424, 8.342476], [1.783528, 1.635432, 7.595209], [3.573033, 3.27465, 6.751022], [3.574239, 0.838712, 5.854361], [1.785228, 2.426683, 5.32345], [5.351339, 4.942494, 14.136372], [7.134296, 6.511488, 15.267033], [5.346647, 8.098268, 15.811182], [5.345475, 5.658656, 16.693875], [7.133071, 7.30474, 17.542357], [1.797272, 4.018956, 0.011272], [3.585267, 5.598603, 0.7802], [5.372863, 7.244687, 1.628682], [5.371691, 4.805074, 2.511375], [3.584042, 6.391855, 3.055524], [3.578599, 3.961865, 4.186185], [7.14471, 6.477676, 12.999108], [5.3557, 8.065647, 12.468196], [5.356905, 5.629709, 11.571535], [7.14641, 7.268927, 10.727348], [3.569952, 4.849935, 9.980081], [5.359169, 6.451671, 9.161279], [7.148386, 8.053408, 8.342476], [3.571928, 5.634416, 7.595209], [5.361433, 7.273634, 6.751022], [5.362639, 4.837696, 5.854361], [3.573628, 6.425667, 5.32345], [7.139739, 0.94351, 14.136372], [1.769096, 2.512504, 15.267033], [7.135047, 4.099285, 15.811182], [7.133875, 1.659672, 16.693875], [1.767871, 3.305756, 17.542357], [3.585672, 0.019972, 0.011272], [5.373667, 1.599619, 0.7802], [7.161263, 3.245703, 1.628682], [7.160091, 0.806091, 2.511375], [5.372442, 2.392871, 3.055524], [5.366999, 7.960849, 4.186185], [1.77951, 2.478692, 12.999108], [7.1441, 4.066663, 12.468196], [7.145305, 1.630725, 11.571535], [1.78121, 3.269943, 10.727348], [5.358352, 0.850951, 9.980081], [7.147569, 2.452688, 9.161279], [1.783186, 4.054424, 8.342476], [5.360328, 1.635432, 7.595209], [7.149833, 3.27465, 6.751022], [7.151039, 0.838712, 5.854361], [5.362028, 2.426683, 5.32345], [1.774539, 4.942494, 14.136372], [3.557496, 6.511488, 15.267033], [1.769847, 8.098268, 15.811182], [1.768675, 5.658656, 16.693875], [3.556271, 7.30474, 17.542357], [5.374072, 4.018956, 0.011272], [7.162067, 5.598603, 0.7802], [1.796063, 7.244687, 1.628682], [1.794891, 4.805074, 2.511375], [7.160842, 6.391855, 3.055524], [7.155399, 3.961865, 4.186185], [3.56791, 6.477676, 12.999108], [1.7789, 8.065647, 12.468196], [1.780105, 5.629709, 11.571535], [3.56961, 7.268927, 10.727348], [7.146752, 4.849935, 9.980081], [1.782369, 6.451671, 9.161279], [3.571586, 8.053408, 8.342476], [7.148728, 5.634416, 7.595209], [1.784633, 7.273634, 6.751022], [1.785839, 4.837696, 5.854361], [7.150428, 6.425667, 5.32345]]}, "relaxed_by_dft_angstrom": {"symbols": ["Cu", "Cu", "Cu", "Cu", "Cu", "Cu", "Cu", "Cu", "Cu", "Cu", "Cu", "Cu", "Cu", "Cu", "Cu", "Cu", "Cu", "Cu", "Cu", "Cu", "Cu", "Cu", "Cu", "Cu", "Cu", "Cu", "Cu", "Cu", "Cu", "Cu", "Cu", "Cu", "Cu", "Cu", "Cu", "Cu", "Cu", "Cu", "Cu", "Cu", "Cu", "Cu", "Cu", "Cu", "Cu", "Cu", "Cu", "Cu", "Cu", "Cu", "Cu", "Cu", "Cu", "Cu", "Cu", "Cu", "Cu", "Cu", "Cu", "Cu", "Cu", "Cu", "Cu", "Cu", "Cu", "Cu", "Cu", "Cu", "Cu", "Cu", "Cu", "Cu", "Cu", "Cu", "Cu", "Cu", "Cu", "Cu", "Cu", "Cu", "Cu", "Cu", "Cu", "Cu", "Cu", "Cu", "Cu", "Cu"], "cell": [[7.1536, 0.0, 0.0], [0.0, 7.997968, 0.0], [1.758593, 0.866447, 18.300013]], "positions": [[3.562939, 0.94351, 14.136372], [5.345896, 2.512504, 15.267033], [3.558247, 4.099284, 15.811182], [3.557075, 1.659672, 16.693875], [5.344671, 3.305756, 17.542357], [7.162473, 0.019972, 0.011272], [1.796867, 1.599619, 0.7802], [3.584463, 3.245703, 1.628682], [3.583291, 0.806091, 2.511375], [1.795642, 2.392871, 3.055524], [1.790199, 7.960849, 4.186185], [5.35631, 2.478692, 12.999108], [3.5673, 4.066663, 12.468196], [3.568505, 1.630725, 11.571535], [5.35801, 3.269943, 10.727348], [1.781552, 0.850951, 9.980081], [3.570769, 2.452687, 9.161279], [5.359986, 4.054424, 8.342476], [1.783528, 1.635432, 7.595209], [3.573033, 3.27465, 6.751022], [3.574239, 0.838712, 5.854361], [1.785228, 2.426683, 5.32345], [5.351339, 4.942494, 14.136372], [7.134296, 6.511488, 15.267033], [5.346647, 8.098268, 15.811182], [5.345475, 5.658656, 16.693875], [7.133071, 7.30474, 17.542357], [1.797273, 4.018956, 0.011272], [3.585267, 5.598603, 0.7802], [5.372863, 7.244687, 1.628682], [5.371691, 4.805075, 2.511375], [3.584042, 6.391855, 3.055524], [3.578599, 3.961865, 4.186185], [7.14471, 6.477676, 12.999108], [5.3557, 8.065647, 12.468196], [5.356905, 5.629709, 11.571535], [7.14641, 7.268927, 10.727348], [3.569952, 4.849935, 9.980081], [5.359169, 6.451672, 9.161279], [7.148386, 8.053408, 8.342476], [3.571928, 5.634416, 7.595209], [5.361433, 7.273634, 6.751022], [5.362639, 4.837696, 5.854361], [3.573628, 6.425667, 5.32345], [7.139739, 0.94351, 14.136372], [1.769096, 2.512504, 15.267033], [7.135047, 4.099284, 15.811182], [7.133875, 1.659672, 16.693875], [1.767871, 3.305756, 17.542357], [3.585673, 0.019972, 0.011272], [5.373667, 1.599619, 0.7802], [7.161263, 3.245703, 1.628682], [7.160091, 0.806091, 2.511375], [5.372442, 2.392871, 3.055524], [5.366999, 7.960849, 4.186185], [1.77951, 2.478692, 12.999108], [7.1441, 4.066663, 12.468196], [7.145305, 1.630725, 11.571535], [1.78121, 3.269943, 10.727348], [5.358352, 0.850951, 9.980081], [7.147569, 2.452687, 9.161279], [1.783186, 4.054424, 8.342476], [5.360328, 1.635432, 7.595209], [7.149833, 3.27465, 6.751022], [7.151039, 0.838712, 5.854361], [5.362028, 2.426683, 5.32345], [1.774539, 4.942494, 14.136372], [3.557496, 6.511488, 15.267033], [1.769847, 8.098268, 15.811182], [1.768675, 5.658656, 16.693875], [3.556271, 7.30474, 17.542357], [5.374073, 4.018956, 0.011272], [7.162067, 5.598603, 0.7802], [1.796063, 7.244687, 1.628682], [1.794891, 4.805075, 2.511375], [7.160842, 6.391855, 3.055524], [7.155399, 3.961865, 4.186185], [3.56791, 6.477676, 12.999108], [1.7789, 8.065647, 12.468196], [1.780105, 5.629709, 11.571535], [3.56961, 7.268927, 10.727348], [7.146752, 4.849935, 9.980081], [1.782369, 6.451672, 9.161279], [3.571586, 8.053408, 8.342476], [7.148728, 5.634416, 7.595209], [1.784633, 7.273634, 6.751022], [1.785839, 4.837696, 5.854361], [7.150428, 6.425667, 5.32345]]}}, {"cell": "Σ5(210) tilt boundary with one Sb", "site": "in place of one Cu, 0.0 Å from site 3, 12 neighbours at 2.69–2.77 Å and the next at 3.57", "energy_from_the_grain_eV": -1.094, "k_mesh": [5, 4, 2], "energy_eV": -583409.4065154664, "stress_GPa": [[0.455, -0.0086, -0.0685], [-0.0086, 0.8522, 0.0316], [-0.0685, 0.0316, -1.5885]], "total_site_moment_bohr_magnetons": 0.0, "start_made_by": "relaxation in the learned potential PET-OMat", "start_angstrom": {"symbols": ["Cu", "Cu", "Cu", "Cu", "Cu", "Cu", "Cu", "Cu", "Cu", "Cu", "Cu", "Cu", "Cu", "Cu", "Cu", "Cu", "Cu", "Cu", "Cu", "Cu", "Cu", "Cu", "Cu", "Cu", "Cu", "Cu", "Cu", "Cu", "Cu", "Cu", "Cu", "Cu", "Cu", "Cu", "Cu", "Cu", "Cu", "Cu", "Cu", "Cu", "Cu", "Cu", "Cu", "Cu", "Cu", "Cu", "Cu", "Cu", "Cu", "Cu", "Cu", "Cu", "Cu", "Cu", "Cu", "Cu", "Cu", "Cu", "Cu", "Cu", "Cu", "Cu", "Cu", "Cu", "Cu", "Cu", "Cu", "Cu", "Cu", "Cu", "Cu", "Cu", "Cu", "Cu", "Cu", "Cu", "Sb", "Cu", "Cu", "Cu", "Cu", "Cu", "Cu", "Cu", "Cu", "Cu", "Cu", "Cu"], "cell": [[7.1536, 0.0, 0.0], [0.0, 7.997968, 0.0], [1.758593, 0.866447, 18.300013]], "positions": [[3.562216, 0.937184, 14.140792], [5.346617, 2.499553, 15.26046], [3.559337, 4.090663, 15.77453], [3.556106, 1.658485, 16.677684], [5.344971, 3.306874, 17.506706], [7.162749, 0.031728, -0.006166], [1.802071, 1.606688, 0.752104], [3.583834, 3.241796, 1.56684], [3.582657, 0.798794, 2.482981], [1.849248, 2.383212, 3.039607], [1.796861, 7.979103, 4.190538], [5.355435, 2.468958, 13.00783], [3.567014, 4.05799, 12.492141], [3.568293, 1.618949, 11.59888], [5.357623, 3.267299, 10.760861], [1.780842, 0.848555, 10.015175], [3.570395, 2.44856, 9.213806], [5.357631, 4.056391, 8.405158], [1.788707, 1.637726, 7.63925], [3.572863, 3.264009, 6.824669], [3.573784, 0.823797, 5.894179], [1.837606, 2.407693, 5.354567], [5.35151, 4.944312, 14.133137], [7.135213, 6.509322, 15.261915], [5.34688, 8.091779, 15.796049], [5.34591, 5.658194, 16.669263], [7.134897, 7.31509, 17.524952], [1.798845, 4.021607, -0.046625], [3.585191, 5.621619, 0.742478], [5.368044, 7.267652, 1.606023], [5.322911, 4.82893, 2.382015], [3.584311, 6.406237, 3.052542], [3.579316, 4.012425, 4.190709], [7.143992, 6.470435, 13.002645], [5.355697, 8.055326, 12.491364], [5.356884, 5.62492, 11.587024], [7.14612, 7.2672, 10.744559], [3.569804, 4.851108, 10.014467], [5.359651, 6.459357, 9.189334], [7.148231, 8.062667, 8.371106], [3.571832, 5.655605, 7.6396], [5.357536, 7.290225, 6.78101], [5.31358, 4.855146, 5.989754], [3.573187, 6.432982, 5.331915], [7.141471, 0.937989, 14.140527], [1.769424, 2.501491, 15.259664], [7.134944, 4.091086, 15.774223], [7.135409, 1.658188, 16.677471], [1.768069, 3.304347, 17.507132], [3.585893, 0.031622, -0.017277], [5.368699, 1.606591, 0.751874], [7.161881, 3.220797, 1.543933], [7.160596, 0.820497, 2.489246], [5.317827, 2.381744, 3.03868], [5.360843, 7.978586, 4.190595], [1.779922, 2.4684, 13.007059], [7.144145, 4.057601, 12.494835], [7.144988, 1.620259, 11.598417], [1.78071, 3.267401, 10.760195], [5.358694, 0.848543, 10.015139], [7.147136, 2.446204, 9.212941], [1.784979, 4.056945, 8.404686], [5.354607, 1.637604, 7.638968], [7.149179, 3.242392, 6.850842], [7.151124, 0.843607, 5.888906], [5.309686, 2.407321, 5.354332], [1.775141, 4.943805, 14.131488], [3.557075, 6.508717, 15.26252], [1.770202, 8.091859, 15.802037], [1.768691, 5.655941, 16.668291], [3.555136, 7.315382, 17.52486], [5.372935, 4.021247, -0.04661], [7.16236, 5.613985, 0.746418], [1.800918, 7.267158, 1.606033], [1.843885, 4.829013, 2.384206], [7.160681, 6.445543, 3.034363], [7.153388, 3.988394, 4.188433], [3.56798, 6.469266, 13.003601], [1.778495, 8.054625, 12.491031], [1.779764, 5.624844, 11.587189], [3.569421, 7.267229, 10.74793], [7.1465, 4.849442, 10.015797], [1.781411, 6.45937, 9.189272], [3.571462, 8.062753, 8.379744], [7.148125, 5.647651, 7.636962], [1.788041, 7.290311, 6.780926], [1.833481, 4.854911, 5.989126], [7.15048, 6.466855, 5.347876]]}, "relaxed_by_dft_angstrom": {"symbols": ["Cu", "Cu", "Cu", "Cu", "Cu", "Cu", "Cu", "Cu", "Cu", "Cu", "Cu", "Cu", "Cu", "Cu", "Cu", "Cu", "Cu", "Cu", "Cu", "Cu", "Cu", "Cu", "Cu", "Cu", "Cu", "Cu", "Cu", "Cu", "Cu", "Cu", "Cu", "Cu", "Cu", "Cu", "Cu", "Cu", "Cu", "Cu", "Cu", "Cu", "Cu", "Cu", "Cu", "Cu", "Cu", "Cu", "Cu", "Cu", "Cu", "Cu", "Cu", "Cu", "Cu", "Cu", "Cu", "Cu", "Cu", "Cu", "Cu", "Cu", "Cu", "Cu", "Cu", "Cu", "Cu", "Cu", "Cu", "Cu", "Cu", "Cu", "Cu", "Cu", "Cu", "Cu", "Cu", "Cu", "Sb", "Cu", "Cu", "Cu", "Cu", "Cu", "Cu", "Cu", "Cu", "Cu", "Cu", "Cu"], "cell": [[7.1536, 0.0, 0.0], [0.0, 7.997968, 0.0], [1.758593, 0.866447, 18.300013]], "positions": [[3.560781, 0.925292, 14.140348], [5.347026, 2.494865, 15.257923], [3.559273, 4.086859, 15.780881], [3.555905, 1.657545, 16.67177], [5.34483, 3.30612, 17.503996], [7.162126, 0.034703, -0.010076], [1.800496, 1.610403, 0.74858], [3.584032, 3.246521, 1.562477], [3.582963, 0.80252, 2.466281], [1.855341, 2.385636, 3.038253], [1.795103, 7.988858, 4.190512], [5.354543, 2.459886, 13.01006], [3.566687, 4.049572, 12.484538], [3.568821, 1.614848, 11.599421], [5.357222, 3.263401, 10.762602], [1.780852, 0.848553, 10.017809], [3.570805, 2.450982, 9.214312], [5.359367, 4.060566, 8.409059], [1.788659, 1.643745, 7.641332], [3.573725, 3.270255, 6.825806], [3.574657, 0.827424, 5.905743], [1.84197, 2.410045, 5.355841], [5.352967, 4.931714, 14.130947], [7.136392, 6.503828, 15.259529], [5.347618, 8.087698, 15.808775], [5.345993, 5.659086, 16.664848], [7.136321, 7.312363, 17.526416], [1.797468, 4.023112, -0.052232], [3.585306, 5.625271, 0.741423], [5.370291, 7.271231, 1.608281], [5.322104, 4.83438, 2.371728], [3.583759, 6.411737, 3.053696], [3.578341, 4.01942, 4.192586], [7.143722, 6.462603, 13.003315], [5.356168, 8.047166, 12.477566], [5.35658, 5.620288, 11.589103], [7.145742, 7.263615, 10.742891], [3.56914, 4.850895, 10.018923], [5.360016, 6.460346, 9.189433], [7.148482, 8.066582, 8.371968], [3.571432, 5.660304, 7.642357], [5.358523, 7.29435, 6.779178], [5.315865, 4.860476, 6.002824], [3.573495, 6.434182, 5.332252], [7.141423, 0.926899, 14.140549], [1.76775, 2.498945, 15.255279], [7.134491, 4.087071, 15.788378], [7.1351, 1.656258, 16.673972], [1.768107, 3.303266, 17.50312], [3.585836, 0.034382, -0.019851], [5.369227, 1.611397, 0.748651], [7.160947, 3.223163, 1.538746], [7.159665, 0.827358, 2.470919], [5.311091, 2.385338, 3.038488], [5.362105, 7.988324, 4.19168], [1.781239, 2.4594, 13.007646], [7.144653, 4.048214, 12.48616], [7.144753, 1.618135, 11.601829], [1.782034, 3.263617, 10.76109], [5.358781, 0.84895, 10.016014], [7.147751, 2.44775, 9.216142], [1.783858, 4.059297, 8.407142], [5.355452, 1.643922, 7.640779], [7.149808, 3.246132, 6.8565], [7.150939, 0.84909, 5.906455], [5.306911, 2.410565, 5.35554], [1.772746, 4.932295, 14.131754], [3.555758, 6.504899, 15.259806], [1.769688, 8.088227, 15.814574], [1.768694, 5.655885, 16.666481], [3.553702, 7.313616, 17.526253], [5.373842, 4.023637, -0.048601], [7.161591, 5.616613, 0.748221], [1.798705, 7.271335, 1.608013], [1.844618, 4.833854, 2.369807], [7.16132, 6.450749, 3.038906], [7.156275, 3.980008, 4.187289], [3.568101, 6.460388, 13.003836], [1.777989, 8.045344, 12.480068], [1.779829, 5.621367, 11.590603], [3.569251, 7.263616, 10.746135], [7.147402, 4.849819, 10.020555], [1.780602, 6.460106, 9.189264], [3.571217, 8.066846, 8.380131], [7.148682, 5.65233, 7.639845], [1.787279, 7.294671, 6.778336], [1.832126, 4.86088, 6.003803], [7.149951, 6.470459, 5.348129]]}}, {"cell": "Σ5(210) tilt boundary with one Sb", "site": "in place of one Cu, 0.1 Å from site 1, with like sites only 2.27 Å apart, 10 neighbours at 2.38–2.81 Å and the next at 3.48", "energy_from_the_grain_eV": -0.8, "k_mesh": [5, 4, 2], "energy_eV": -583409.1002776469, "stress_GPa": [[0.2282, -0.0169, -0.0737], [-0.0169, 0.5415, -0.0317], [-0.0737, -0.0317, -1.7475]], "total_site_moment_bohr_magnetons": 0.0, "start_made_by": "relaxation in the learned potential PET-OMat", "start_angstrom": {"symbols": ["Cu", "Cu", "Cu", "Cu", "Cu", "Cu", "Cu", "Cu", "Cu", "Cu", "Cu", "Cu", "Cu", "Cu", "Cu", "Cu", "Cu", "Cu", "Cu", "Cu", "Cu", "Cu", "Cu", "Sb", "Cu", "Cu", "Cu", "Cu", "Cu", "Cu", "Cu", "Cu", "Cu", "Cu", "Cu", "Cu", "Cu", "Cu", "Cu", "Cu", "Cu", "Cu", "Cu", "Cu", "Cu", "Cu", "Cu", "Cu", "Cu", "Cu", "Cu", "Cu", "Cu", "Cu", "Cu", "Cu", "Cu", "Cu", "Cu", "Cu", "Cu", "Cu", "Cu", "Cu", "Cu", "Cu", "Cu", "Cu", "Cu", "Cu", "Cu", "Cu", "Cu", "Cu", "Cu", "Cu", "Cu", "Cu", "Cu", "Cu", "Cu", "Cu", "Cu", "Cu", "Cu", "Cu", "Cu", "Cu"], "cell": [[7.1536, 0.0, 0.0], [0.0, 7.997968, 0.0], [1.758593, 0.866447, 18.300013]], "positions": [[3.56367, 0.928211, 14.124728], [5.307932, 2.563516, 15.273272], [3.558027, 4.147724, 15.877137], [3.556636, 1.743218, 16.772912], [5.348242, 3.339378, 17.579258], [7.166176, 0.070565, 0.082773], [1.796307, 1.642834, 0.833438], [3.584449, 3.286892, 1.661058], [3.580935, 0.85595, 2.572206], [1.794812, 2.446089, 3.080014], [1.791795, 7.970987, 4.210203], [5.325237, 2.43618, 12.989586], [3.567019, 4.020556, 12.38939], [3.568697, 1.576488, 11.544032], [5.356843, 3.216121, 10.705014], [1.783785, 0.81363, 9.954187], [3.571022, 2.414164, 9.144271], [5.366851, 4.022968, 8.331377], [1.784405, 1.611552, 7.587979], [3.573678, 3.255556, 6.752473], [3.574734, 0.825583, 5.854202], [1.787982, 2.41351, 5.334798], [5.259059, 4.847813, 14.076978], [7.133146, 6.619035, 15.175464], [5.255328, 8.205296, 15.911948], [5.313233, 5.685415, 16.757051], [7.132488, 7.37008, 17.637894], [1.796716, 4.051755, 0.066624], [3.579025, 5.635392, 0.827886], [5.373282, 7.294389, 1.682605], [5.371566, 4.851984, 2.560819], [3.58129, 6.43738, 3.078534], [3.580647, 3.973322, 4.206446], [7.146075, 6.361317, 12.814759], [5.364439, 8.028191, 12.431011], [5.32142, 5.576888, 11.505954], [7.147074, 7.24503, 10.648477], [3.570451, 4.800697, 9.926711], [5.354531, 6.420551, 9.127871], [7.148393, 8.032138, 8.305952], [3.57208, 5.605953, 7.579487], [5.359277, 7.257237, 6.742176], [5.36397, 4.822429, 5.859101], [3.573902, 6.409636, 5.331758], [7.1408, 1.12477, 14.134069], [1.807231, 2.565582, 15.272812], [7.134178, 4.083064, 15.841727], [7.133888, 1.72263, 16.729489], [1.763923, 3.339515, 17.578677], [3.581027, 0.070625, 0.083856], [5.373671, 1.634812, 0.817798], [7.160573, 3.286605, 1.660384], [7.161369, 0.855391, 2.57368], [5.372047, 2.440337, 3.072217], [5.365951, 7.968574, 4.20784], [1.809306, 2.436195, 12.989367], [7.144154, 3.969877, 12.431667], [7.145466, 1.582912, 11.556319], [1.782771, 3.216495, 10.704822], [5.356897, 0.81363, 9.953475], [7.147717, 2.41638, 9.150832], [1.777012, 4.022539, 8.330299], [5.360224, 1.612652, 7.586624], [7.149083, 3.252688, 6.747671], [7.150638, 0.827941, 5.845638], [5.35909, 2.413268, 5.330026], [1.867576, 4.849863, 14.074501], [3.556346, 6.542049, 15.265334], [1.859468, 8.206115, 15.909206], [1.799153, 5.686119, 16.757792], [3.555473, 7.34383, 17.593075], [5.373925, 4.051501, 0.065829], [7.167178, 5.636145, 0.830254], [1.794303, 7.290511, 1.674816], [1.793993, 4.850797, 2.56233], [7.162012, 6.436892, 3.084332], [7.153854, 3.971288, 4.205902], [3.568422, 6.448933, 12.978158], [1.77212, 8.028059, 12.431867], [1.816751, 5.578082, 11.504689], [3.570327, 7.228923, 10.697507], [7.147003, 4.811716, 9.972936], [1.788081, 6.420781, 9.127718], [3.571966, 8.025961, 8.323826], [7.149378, 5.607168, 7.594748], [1.786669, 7.256848, 6.742103], [1.784613, 4.82231, 5.856004], [7.14997, 6.409697, 5.33967]]}, "relaxed_by_dft_angstrom": {"symbols": ["Cu", "Cu", "Cu", "Cu", "Cu", "Cu", "Cu", "Cu", "Cu", "Cu", "Cu", "Cu", "Cu", "Cu", "Cu", "Cu", "Cu", "Cu", "Cu", "Cu", "Cu", "Cu", "Cu", "Sb", "Cu", "Cu", "Cu", "Cu", "Cu", "Cu", "Cu", "Cu", "Cu", "Cu", "Cu", "Cu", "Cu", "Cu", "Cu", "Cu", "Cu", "Cu", "Cu", "Cu", "Cu", "Cu", "Cu", "Cu", "Cu", "Cu", "Cu", "Cu", "Cu", "Cu", "Cu", "Cu", "Cu", "Cu", "Cu", "Cu", "Cu", "Cu", "Cu", "Cu", "Cu", "Cu", "Cu", "Cu", "Cu", "Cu", "Cu", "Cu", "Cu", "Cu", "Cu", "Cu", "Cu", "Cu", "Cu", "Cu", "Cu", "Cu", "Cu", "Cu", "Cu", "Cu", "Cu", "Cu"], "cell": [[7.1536, 0.0, 0.0], [0.0, 7.997968, 0.0], [1.758593, 0.866447, 18.300013]], "positions": [[3.564289, 0.923132, 14.129391], [5.316013, 2.555776, 15.274761], [3.558734, 4.14065, 15.883757], [3.556326, 1.74164, 16.771994], [5.347635, 3.336092, 17.579261], [7.165874, 0.068062, 0.090816], [1.795989, 1.643037, 0.834055], [3.584993, 3.287743, 1.662685], [3.581489, 0.86234, 2.564512], [1.793734, 2.451685, 3.080966], [1.790648, 7.979904, 4.210347], [5.329767, 2.434961, 12.993278], [3.567344, 4.018651, 12.387775], [3.568812, 1.576381, 11.550436], [5.354763, 3.21261, 10.705311], [1.784015, 0.810549, 9.953843], [3.571163, 2.411943, 9.145014], [5.368279, 4.022025, 8.328321], [1.783797, 1.616091, 7.588848], [3.573917, 3.259188, 6.751182], [3.574624, 0.830709, 5.862937], [1.789669, 2.419869, 5.332195], [5.255802, 4.835093, 14.078702], [7.132398, 6.613133, 15.162436], [5.25379, 8.199653, 15.938483], [5.312764, 5.68574, 16.761023], [7.133832, 7.365951, 17.641265], [1.796142, 4.048518, 0.065187], [3.580425, 5.637085, 0.830442], [5.373106, 7.295325, 1.687083], [5.371866, 4.857377, 2.546249], [3.581027, 6.440272, 3.083194], [3.581769, 3.98609, 4.206444], [7.145829, 6.356423, 12.795362], [5.361134, 8.024687, 12.417026], [5.317315, 5.574371, 11.497612], [7.146294, 7.241687, 10.637605], [3.570731, 4.796209, 9.919826], [5.351888, 6.421991, 9.122258], [7.147798, 8.032733, 8.300077], [3.572051, 5.609857, 7.578332], [5.359272, 7.261202, 6.736956], [5.364533, 4.828934, 5.869826], [3.574612, 6.415686, 5.330997], [7.141726, 1.121231, 14.134585], [1.799707, 2.559202, 15.274161], [7.133716, 4.075705, 15.873717], [7.134538, 1.716149, 16.73456], [1.764235, 3.336084, 17.579373], [3.581461, 0.068697, 0.092108], [5.373115, 1.637752, 0.81943], [7.15916, 3.288148, 1.66119], [7.160412, 0.862224, 2.562723], [5.372284, 2.447965, 3.075366], [5.366646, 7.980476, 4.206949], [1.805947, 2.434751, 12.993082], [7.144513, 3.967666, 12.408058], [7.145351, 1.578092, 11.557231], [1.785048, 3.21162, 10.704437], [5.356184, 0.811237, 9.954949], [7.147785, 2.415876, 9.153231], [1.775614, 4.022067, 8.327112], [5.360432, 1.616862, 7.588363], [7.149578, 3.254893, 6.743743], [7.150559, 0.833237, 5.854538], [5.358052, 2.417832, 5.328937], [1.871275, 4.838329, 14.077217], [3.558096, 6.537881, 15.26582], [1.861872, 8.200478, 15.932323], [1.800566, 5.684977, 16.758176], [3.554608, 7.339798, 17.599905], [5.374203, 4.050701, 0.068943], [7.165547, 5.637405, 0.83079], [1.794575, 7.291975, 1.682379], [1.792792, 4.854665, 2.548281], [7.162497, 6.441141, 3.087161], [7.151778, 3.983838, 4.205619], [3.567865, 6.442189, 12.977545], [1.77528, 8.02501, 12.415958], [1.820162, 5.574174, 11.496089], [3.570692, 7.225291, 10.697332], [7.14668, 4.809747, 9.967651], [1.789982, 6.42282, 9.122172], [3.572243, 8.027573, 8.320106], [7.148919, 5.611644, 7.59391], [1.78679, 7.261498, 6.736501], [1.784259, 4.829619, 5.86386], [7.149223, 6.414097, 5.338048]]}}, {"cell": "Σ5(210) tilt boundary with one Sb", "site": "in place of one Cu, 0.4 Å from site 2, 12 neighbours at 2.55–3.07 Å and the next at 3.36", "energy_from_the_grain_eV": -0.691, "k_mesh": [5, 4, 2], "energy_eV": -583409.0281222399, "stress_GPa": [[0.3656, -0.0115, -0.0733], [-0.0115, 0.604, 0.2367], [-0.0733, 0.2367, -1.2115]], "total_site_moment_bohr_magnetons": 0.0, "start_made_by": "relaxation in the learned potential PET-OMat", "start_angstrom": {"symbols": ["Cu", "Cu", "Cu", "Cu", "Cu", "Cu", "Cu", "Cu", "Cu", "Cu", "Cu", "Cu", "Cu", "Cu", "Cu", "Cu", "Cu", "Cu", "Cu", "Cu", "Cu", "Cu", "Cu", "Cu", "Cu", "Cu", "Cu", "Cu", "Cu", "Cu", "Cu", "Cu", "Cu", "Cu", "Cu", "Cu", "Cu", "Cu", "Cu", "Cu", "Cu", "Cu", "Cu", "Cu", "Cu", "Cu", "Cu", "Cu", "Cu", "Cu", "Cu", "Cu", "Sb", "Cu", "Cu", "Cu", "Cu", "Cu", "Cu", "Cu", "Cu", "Cu", "Cu", "Cu", "Cu", "Cu", "Cu", "Cu", "Cu", "Cu", "Cu", "Cu", "Cu", "Cu", "Cu", "Cu", "Cu", "Cu", "Cu", "Cu", "Cu", "Cu", "Cu", "Cu", "Cu", "Cu", "Cu", "Cu"], "cell": [[7.1536, 0.0, 0.0], [0.0, 7.997968, 0.0], [1.758593, 0.866447, 18.300013]], "positions": [[3.565149, 0.958099, 14.129646], [5.347361, 2.561287, 15.242098], [3.561253, 4.15339, 15.782954], [3.556988, 1.722479, 16.672984], [5.346356, 3.372358, 17.493678], [7.163352, 0.086983, -0.031339], [1.814661, 1.678413, 0.749511], [3.584821, 3.341947, 1.523984], [3.584774, 0.828571, 2.468275], [1.945262, 2.543543, 3.053484], [1.91859, 7.887397, 4.296249], [5.354904, 2.433317, 12.985627], [3.566537, 4.020444, 12.49149], [3.565888, 1.585766, 11.573991], [5.35651, 3.22511, 10.731948], [1.779754, 0.805104, 9.999294], [3.569273, 2.407633, 9.170138], [5.36101, 4.007692, 8.362863], [1.779742, 1.591147, 7.615777], [3.571347, 3.23744, 6.765855], [3.57242, 0.7961, 5.958296], [1.78739, 2.37552, 5.33146], [5.352599, 4.954844, 14.128109], [7.129113, 6.567227, 15.24645], [5.347159, 8.15446, 15.794046], [5.346777, 5.720093, 16.672333], [7.135938, 7.37255, 17.507444], [1.789834, 4.089979, -0.031398], [3.586185, 5.685864, 0.743172], [5.371393, 7.272027, 1.588022], [5.340323, 4.876217, 2.465013], [3.583517, 6.430412, 3.061166], [3.578764, 4.025925, 4.226205], [7.144175, 6.433023, 12.991183], [5.354971, 8.020563, 12.487435], [5.356225, 5.580798, 11.581303], [7.145787, 7.225306, 10.739609], [3.569062, 4.799806, 10.004921], [5.358653, 6.400049, 9.190075], [7.147428, 8.006238, 8.373379], [3.570771, 5.580471, 7.631542], [5.358497, 7.21065, 6.803763], [5.374276, 4.786946, 5.890983], [3.57425, 6.352796, 5.359929], [7.13902, 0.958808, 14.131025], [1.770229, 2.567695, 15.252779], [7.13477, 4.153917, 15.784156], [7.1362, 1.721563, 16.672423], [1.769119, 3.378077, 17.520756], [3.58731, 0.090208, -0.019311], [5.358577, 1.678407, 0.75037], [7.162188, 3.353341, 1.626807], [7.156869, 0.912246, 2.838084], [5.22167, 2.547665, 3.054757], [5.236369, 7.890059, 4.299089], [1.77903, 2.435101, 12.99354], [7.143829, 4.019816, 12.489941], [7.146358, 1.58554, 11.576829], [1.780867, 3.224645, 10.734906], [5.358509, 0.805637, 10.000337], [7.147213, 2.406956, 9.1758], [1.780364, 4.0077, 8.363512], [5.362462, 1.591708, 7.617124], [7.149062, 3.225377, 6.765264], [7.150388, 0.783268, 5.921897], [5.357118, 2.374523, 5.333287], [1.774118, 4.955805, 14.129126], [3.564862, 6.565825, 15.247599], [1.771574, 8.151391, 15.782014], [1.769474, 5.719712, 16.654325], [3.556028, 7.373286, 17.50735], [5.383811, 4.090043, -0.030414], [7.163931, 5.660392, 0.735001], [1.799752, 7.273369, 1.587321], [1.828746, 4.87419, 2.464537], [7.163614, 6.320837, 3.062987], [7.155496, 4.000633, 4.198298], [3.566436, 6.432506, 12.992875], [1.7784, 8.021608, 12.491154], [1.779098, 5.580711, 11.581437], [3.568422, 7.224209, 10.743107], [7.145841, 4.800451, 10.003591], [1.781049, 6.39997, 9.189925], [3.570532, 8.004756, 8.385273], [7.147968, 5.584525, 7.626686], [1.785313, 7.209922, 6.802154], [1.772937, 4.788243, 5.889582], [7.148249, 6.383059, 5.351458]]}, "relaxed_by_dft_angstrom": {"symbols": ["Cu", "Cu", "Cu", "Cu", "Cu", "Cu", "Cu", "Cu", "Cu", "Cu", "Cu", "Cu", "Cu", "Cu", "Cu", "Cu", "Cu", "Cu", "Cu", "Cu", "Cu", "Cu", "Cu", "Cu", "Cu", "Cu", "Cu", "Cu", "Cu", "Cu", "Cu", "Cu", "Cu", "Cu", "Cu", "Cu", "Cu", "Cu", "Cu", "Cu", "Cu", "Cu", "Cu", "Cu", "Cu", "Cu", "Cu", "Cu", "Cu", "Cu", "Cu", "Cu", "Sb", "Cu", "Cu", "Cu", "Cu", "Cu", "Cu", "Cu", "Cu", "Cu", "Cu", "Cu", "Cu", "Cu", "Cu", "Cu", "Cu", "Cu", "Cu", "Cu", "Cu", "Cu", "Cu", "Cu", "Cu", "Cu", "Cu", "Cu", "Cu", "Cu", "Cu", "Cu", "Cu", "Cu", "Cu", "Cu"], "cell": [[7.1536, 0.0, 0.0], [0.0, 7.997968, 0.0], [1.758593, 0.866447, 18.300013]], "positions": [[3.564338, 0.948914, 14.130011], [5.347521, 2.55379, 15.24113], [3.560897, 4.148169, 15.797303], [3.555331, 1.720177, 16.670406], [5.347208, 3.369599, 17.495175], [7.162947, 0.089495, -0.033109], [1.809442, 1.681478, 0.74863], [3.584582, 3.344938, 1.517028], [3.584166, 0.823638, 2.441689], [1.966218, 2.546548, 3.060833], [1.932342, 7.894472, 4.299242], [5.355516, 2.430822, 12.987538], [3.566722, 4.014758, 12.476237], [3.565825, 1.583299, 11.575872], [5.355702, 3.220696, 10.729605], [1.779479, 0.803095, 10.000944], [3.569023, 2.406695, 9.16915], [5.362334, 4.010061, 8.362818], [1.778194, 1.593563, 7.616098], [3.571743, 3.244976, 6.766882], [3.573149, 0.805214, 5.967037], [1.788131, 2.3816, 5.336534], [5.352863, 4.945784, 14.126535], [7.127959, 6.557612, 15.245452], [5.348169, 8.148718, 15.803148], [5.346544, 5.719107, 16.670748], [7.137407, 7.371985, 17.505546], [1.786927, 4.092978, -0.031969], [3.585133, 5.690699, 0.741359], [5.373739, 7.27159, 1.585851], [5.341999, 4.878325, 2.452357], [3.582421, 6.429939, 3.059739], [3.577819, 4.0401, 4.23186], [7.144286, 6.432664, 12.993854], [5.355199, 8.017608, 12.477859], [5.35682, 5.579174, 11.582929], [7.146516, 7.221733, 10.73774], [3.568708, 4.80058, 10.005615], [5.35839, 6.401597, 9.189303], [7.147762, 8.008846, 8.369194], [3.570924, 5.586662, 7.632155], [5.360241, 7.214738, 6.799383], [5.378596, 4.793061, 5.900891], [3.574396, 6.353452, 5.358762], [7.138972, 0.948412, 14.131799], [1.769429, 2.561482, 15.250068], [7.134679, 4.147632, 15.797677], [7.137294, 1.720227, 16.672606], [1.768516, 3.378123, 17.518565], [3.586755, 0.094406, -0.021951], [5.362489, 1.681585, 0.750941], [7.16176, 3.352137, 1.632727], [7.157429, 0.925645, 2.847687], [5.200715, 2.550261, 3.062044], [5.223281, 7.89521, 4.301097], [1.778923, 2.431627, 12.994547], [7.143761, 4.01616, 12.47313], [7.146623, 1.582532, 11.581293], [1.782064, 3.221358, 10.733755], [5.359177, 0.804175, 10.001995], [7.14795, 2.406618, 9.178943], [1.779063, 4.009571, 8.363515], [5.364482, 1.594302, 7.617603], [7.149596, 3.22839, 6.770643], [7.150415, 0.78583, 5.916159], [5.357491, 2.382085, 5.338151], [1.773831, 4.943754, 14.130589], [3.565455, 6.560297, 15.246494], [1.770137, 8.146183, 15.791002], [1.769393, 5.720103, 16.650824], [3.553406, 7.372871, 17.506317], [5.385982, 4.093452, -0.030383], [7.162414, 5.660402, 0.735616], [1.795539, 7.2729, 1.585457], [1.825284, 4.876567, 2.449579], [7.162383, 6.319631, 3.066557], [7.155238, 4.001224, 4.198917], [3.567609, 6.428196, 12.995584], [1.778895, 8.016996, 12.480156], [1.779096, 5.578599, 11.586835], [3.568854, 7.221691, 10.743583], [7.146774, 4.800778, 10.003201], [1.782465, 6.400857, 9.19006], [3.57136, 8.007193, 8.384572], [7.148995, 5.591226, 7.628817], [1.785329, 7.214288, 6.799008], [1.76939, 4.793157, 5.900581], [7.14989, 6.382603, 5.349979]]}}, {"cell": "clean Σ9(221) tilt boundary", "dft_version": "0.2.0", "k_mesh": [4, 4, 2], "energy_eV": -636592.3994712739, "stress_GPa": [[0.9708, -0.0, -0.0], [-0.0, -0.3315, -0.0619], [-0.0, -0.0619, -0.0917]], "total_site_moment_bohr_magnetons": 0.0, "start_made_by": "relaxation in the learned potential PET-OMat", "start_angstrom": {"symbols": ["Cu", "Cu", "Cu", "Cu", "Cu", "Cu", "Cu", "Cu", "Cu", "Cu", "Cu", "Cu", "Cu", "Cu", "Cu", "Cu", "Cu", "Cu", "Cu", "Cu", "Cu", "Cu", "Cu", "Cu", "Cu", "Cu", "Cu", "Cu", "Cu", "Cu", "Cu", "Cu", "Cu", "Cu", "Cu", "Cu", "Cu", "Cu", "Cu", "Cu", "Cu", "Cu", "Cu", "Cu", "Cu", "Cu", "Cu", "Cu", "Cu", "Cu", "Cu", "Cu", "Cu", "Cu", "Cu", "Cu", "Cu", "Cu", "Cu", "Cu", "Cu", "Cu", "Cu", "Cu", "Cu", "Cu", "Cu", "Cu", "Cu", "Cu", "Cu", "Cu", "Cu", "Cu", "Cu", "Cu", "Cu", "Cu", "Cu", "Cu", "Cu", "Cu", "Cu", "Cu", "Cu", "Cu", "Cu", "Cu", "Cu", "Cu", "Cu", "Cu", "Cu", "Cu", "Cu", "Cu"], "cell": [[7.587539, -0.0, -0.0], [-0.0, 7.587539, -0.0], [-0.0, 2.402721, 19.598203]], "positions": [[5.68812, 9.375625, 15.15162], [6.95271, 3.921961, 15.783178], [5.68812, 6.052104, 16.300645], [6.95271, 8.132839, 16.919518], [5.68812, 2.650113, 17.546011], [6.95271, 4.77967, 18.116128], [5.68812, 6.873918, 18.711357], [6.95271, 8.972831, 19.317715], [0.629761, 1.107482, 0.306869], [1.894351, 3.206395, 0.913228], [0.629761, 5.300643, 1.508456], [1.894351, 7.430201, 2.078573], [0.629761, 1.947474, 2.705067], [1.894351, 4.02821, 3.323939], [0.629761, 6.158352, 3.841406], [1.894351, 0.704688, 4.472964], [6.95271, 7.332763, 14.467547], [6.95271, 3.095107, 13.490438], [5.68812, 5.159107, 13.942937], [0.629761, 6.926762, 12.363475], [6.95271, 8.973816, 11.868933], [0.629761, 3.618457, 11.425226], [6.95271, 5.651525, 10.679329], [0.629761, 7.741264, 10.023437], [6.95271, 2.33905, 9.601147], [0.629761, 4.428788, 8.945255], [6.95271, 6.461857, 8.199358], [0.629761, 1.106497, 7.755652], [6.95271, 3.153552, 7.26111], [1.894351, 4.921206, 5.681647], [0.629761, 6.985206, 6.134146], [0.629761, 2.74755, 5.157038], [0.629761, 9.375625, 15.15162], [1.894351, 3.921961, 15.783178], [0.629761, 6.052104, 16.300645], [1.894351, 8.132839, 16.919518], [0.629761, 2.650113, 17.546011], [1.894351, 4.77967, 18.116128], [0.629761, 6.873918, 18.711357], [1.894351, 8.972831, 19.317715], [3.15894, 1.107482, 0.306869], [4.42353, 3.206395, 0.913228], [3.15894, 5.300643, 1.508456], [4.42353, 7.430201, 2.078573], [3.15894, 1.947474, 2.705067], [4.42353, 4.02821, 3.323939], [3.15894, 6.158352, 3.841406], [4.42353, 0.704688, 4.472964], [1.894351, 7.332763, 14.467547], [1.894351, 3.095107, 13.490438], [0.629761, 5.159107, 13.942937], [3.15894, 6.926762, 12.363475], [1.894351, 8.973816, 11.868933], [3.15894, 3.618457, 11.425226], [1.894351, 5.651525, 10.679329], [3.15894, 7.741264, 10.023437], [1.894351, 2.33905, 9.601147], [3.15894, 4.428788, 8.945255], [1.894351, 6.461857, 8.199358], [3.15894, 1.106497, 7.755652], [1.894351, 3.153552, 7.26111], [4.42353, 4.921206, 5.681647], [3.15894, 6.985206, 6.134146], [3.15894, 2.74755, 5.157038], [3.15894, 9.375625, 15.15162], [4.42353, 3.921961, 15.783178], [3.15894, 6.052104, 16.300645], [4.42353, 8.132839, 16.919518], [3.15894, 2.650113, 17.546011], [4.42353, 4.77967, 18.116128], [3.15894, 6.873918, 18.711357], [4.42353, 8.972831, 19.317715], [5.68812, 1.107482, 0.306869], [6.95271, 3.206395, 0.913228], [5.68812, 5.300643, 1.508456], [6.95271, 7.430201, 2.078573], [5.68812, 1.947474, 2.705067], [6.95271, 4.02821, 3.323939], [5.68812, 6.158352, 3.841406], [6.95271, 0.704688, 4.472964], [4.42353, 7.332763, 14.467547], [4.42353, 3.095107, 13.490438], [3.15894, 5.159107, 13.942937], [5.68812, 6.926762, 12.363475], [4.42353, 8.973816, 11.868933], [5.68812, 3.618457, 11.425226], [4.42353, 5.651525, 10.679329], [5.68812, 7.741264, 10.023437], [4.42353, 2.33905, 9.601147], [5.68812, 4.428788, 8.945255], [4.42353, 6.461857, 8.199358], [5.68812, 1.106497, 7.755652], [4.42353, 3.153552, 7.26111], [6.95271, 4.921206, 5.681647], [5.68812, 6.985206, 6.134146], [5.68812, 2.74755, 5.157038]]}, "relaxed_by_dft_angstrom": {"symbols": ["Cu", "Cu", "Cu", "Cu", "Cu", "Cu", "Cu", "Cu", "Cu", "Cu", "Cu", "Cu", "Cu", "Cu", "Cu", "Cu", "Cu", "Cu", "Cu", "Cu", "Cu", "Cu", "Cu", "Cu", "Cu", "Cu", "Cu", "Cu", "Cu", "Cu", "Cu", "Cu", "Cu", "Cu", "Cu", "Cu", "Cu", "Cu", "Cu", "Cu", "Cu", "Cu", "Cu", "Cu", "Cu", "Cu", "Cu", "Cu", "Cu", "Cu", "Cu", "Cu", "Cu", "Cu", "Cu", "Cu", "Cu", "Cu", "Cu", "Cu", "Cu", "Cu", "Cu", "Cu", "Cu", "Cu", "Cu", "Cu", "Cu", "Cu", "Cu", "Cu", "Cu", "Cu", "Cu", "Cu", "Cu", "Cu", "Cu", "Cu", "Cu", "Cu", "Cu", "Cu", "Cu", "Cu", "Cu", "Cu", "Cu", "Cu", "Cu", "Cu", "Cu", "Cu", "Cu", "Cu"], "cell": [[7.587539, 0.0, 0.0], [0.0, 7.587539, 0.0], [0.0, 2.402721, 19.598203]], "positions": [[5.68812, 9.375625, 15.15162], [6.95271, 3.921961, 15.783178], [5.68812, 6.052104, 16.300645], [6.95271, 8.132839, 16.919518], [5.68812, 2.650113, 17.546011], [6.95271, 4.77967, 18.116128], [5.68812, 6.873918, 18.711357], [6.95271, 8.972831, 19.317715], [0.629761, 1.107482, 0.306869], [1.894351, 3.206395, 0.913228], [0.629761, 5.300643, 1.508456], [1.894351, 7.430201, 2.078573], [0.629761, 1.947474, 2.705067], [1.894351, 4.02821, 3.323939], [0.629761, 6.158352, 3.841406], [1.894351, 0.704688, 4.472964], [6.95271, 7.332763, 14.467547], [6.95271, 3.095107, 13.490438], [5.68812, 5.159107, 13.942937], [0.629761, 6.926762, 12.363475], [6.95271, 8.973816, 11.868933], [0.629761, 3.618457, 11.425226], [6.95271, 5.651525, 10.679329], [0.629761, 7.741264, 10.023437], [6.95271, 2.33905, 9.601147], [0.629761, 4.428788, 8.945255], [6.95271, 6.461857, 8.199358], [0.629761, 1.106497, 7.755652], [6.95271, 3.153552, 7.26111], [1.894351, 4.921206, 5.681647], [0.629761, 6.985206, 6.134146], [0.629761, 2.74755, 5.157038], [0.629761, 9.375625, 15.15162], [1.894351, 3.921961, 15.783178], [0.629761, 6.052104, 16.300645], [1.894351, 8.132839, 16.919518], [0.629761, 2.650113, 17.546011], [1.894351, 4.77967, 18.116128], [0.629761, 6.873918, 18.711357], [1.894351, 8.972831, 19.317715], [3.15894, 1.107482, 0.306869], [4.42353, 3.206395, 0.913228], [3.15894, 5.300643, 1.508456], [4.42353, 7.430201, 2.078573], [3.15894, 1.947474, 2.705067], [4.42353, 4.02821, 3.323939], [3.15894, 6.158352, 3.841406], [4.42353, 0.704688, 4.472964], [1.894351, 7.332763, 14.467547], [1.894351, 3.095107, 13.490438], [0.629761, 5.159107, 13.942937], [3.15894, 6.926762, 12.363475], [1.894351, 8.973816, 11.868933], [3.15894, 3.618457, 11.425226], [1.894351, 5.651525, 10.679329], [3.15894, 7.741264, 10.023437], [1.894351, 2.33905, 9.601147], [3.15894, 4.428788, 8.945255], [1.894351, 6.461857, 8.199358], [3.15894, 1.106497, 7.755652], [1.894351, 3.153552, 7.26111], [4.42353, 4.921206, 5.681647], [3.15894, 6.985206, 6.134146], [3.15894, 2.74755, 5.157038], [3.15894, 9.375625, 15.15162], [4.42353, 3.921961, 15.783178], [3.15894, 6.052104, 16.300645], [4.42353, 8.132839, 16.919518], [3.15894, 2.650113, 17.546011], [4.42353, 4.77967, 18.116128], [3.15894, 6.873918, 18.711357], [4.42353, 8.972831, 19.317715], [5.68812, 1.107482, 0.306869], [6.95271, 3.206395, 0.913228], [5.68812, 5.300643, 1.508456], [6.95271, 7.430201, 2.078573], [5.68812, 1.947474, 2.705067], [6.95271, 4.02821, 3.323939], [5.68812, 6.158352, 3.841406], [6.95271, 0.704688, 4.472964], [4.42353, 7.332763, 14.467547], [4.42353, 3.095107, 13.490438], [3.15894, 5.159107, 13.942937], [5.68812, 6.926762, 12.363475], [4.42353, 8.973816, 11.868933], [5.68812, 3.618457, 11.425226], [4.42353, 5.651525, 10.679329], [5.68812, 7.741264, 10.023437], [4.42353, 2.33905, 9.601147], [5.68812, 4.428788, 8.945255], [4.42353, 6.461857, 8.199358], [5.68812, 1.106497, 7.755652], [4.42353, 3.153552, 7.26111], [6.95271, 4.921206, 5.681647], [5.68812, 6.985206, 6.134146], [5.68812, 2.74755, 5.157038]]}}, {"cell": "Σ9(221) tilt boundary with one Sb", "site": "in place of one Cu, 0.2 Å from site 5, with like sites only 2.53 Å apart, 12 neighbours at 2.57–2.96 Å and the next at 3.31", "energy_from_the_grain_eV": -0.457, "k_mesh": [4, 4, 2], "energy_eV": -636459.9586914276, "stress_GPa": [[-0.4983, -0.0, -0.0], [-0.0, -1.608, -0.2662], [-0.0, -0.2662, -1.8657]], "total_site_moment_bohr_magnetons": 0.0, "start_made_by": "relaxation in the learned potential PET-OMat", "start_angstrom": {"symbols": ["Cu", "Cu", "Cu", "Cu", "Cu", "Cu", "Cu", "Cu", "Cu", "Cu", "Cu", "Cu", "Cu", "Cu", "Cu", "Cu", "Cu", "Cu", "Cu", "Cu", "Cu", "Cu", "Cu", "Cu", "Cu", "Cu", "Cu", "Cu", "Cu", "Cu", "Cu", "Cu", "Cu", "Cu", "Cu", "Cu", "Cu", "Cu", "Cu", "Cu", "Cu", "Cu", "Cu", "Cu", "Cu", "Cu", "Cu", "Cu", "Cu", "Cu", "Cu", "Cu", "Cu", "Cu", "Cu", "Cu", "Cu", "Cu", "Cu", "Cu", "Cu", "Cu", "Cu", "Cu", "Cu", "Cu", "Cu", "Cu", "Cu", "Cu", "Cu", "Cu", "Cu", "Cu", "Cu", "Cu", "Cu", "Cu", "Cu", "Cu", "Cu", "Cu", "Cu", "Cu", "Cu", "Cu", "Cu", "Cu", "Cu", "Cu", "Cu", "Cu", "Cu", "Cu", "Cu", "Sb"], "cell": [[7.587539, 0.0, 0.0], [0.0, 7.587539, 0.0], [0.0, 2.402721, 19.598203]], "positions": [[5.689064, 9.363177, 15.147448], [6.954537, 3.916192, 15.775867], [5.689064, 6.031811, 16.295751], [6.953754, 8.115781, 16.912016], [5.689064, 2.632261, 17.523814], [6.954539, 4.75963, 18.099583], [5.689064, 6.850252, 18.688561], [6.954156, 8.944739, 19.288966], [0.632886, 1.08329, 0.281743], [1.895295, 3.187669, 0.885695], [0.634261, 5.270625, 1.486997], [1.895295, 7.39834, 2.049379], [0.640652, 1.928526, 2.660343], [1.895295, 4.000255, 3.316067], [0.641746, 6.126338, 3.822861], [1.895295, 0.682207, 4.418484], [6.953967, 7.316834, 14.498877], [6.955513, 3.093515, 13.509781], [5.689064, 5.158504, 13.92456], [0.631616, 6.994057, 12.407417], [6.952305, 9.005269, 11.876477], [0.632883, 3.658171, 11.468069], [6.95516, 5.702196, 10.756979], [0.628225, 7.766035, 10.034468], [6.957661, 2.378539, 9.651118], [0.639759, 4.499684, 9.042561], [6.954439, 6.483422, 8.197347], [0.637501, 1.149754, 7.778763], [7.003862, 3.264882, 7.382003], [1.895295, 4.941463, 5.677275], [0.647127, 7.035543, 6.137049], [0.687465, 2.724423, 5.196208], [0.63092, 9.36282, 15.151553], [1.895295, 3.916306, 15.776234], [0.631365, 6.032389, 16.297485], [1.895295, 8.11732, 16.917765], [0.631026, 2.634103, 17.530599], [1.895295, 4.760581, 18.103535], [0.631129, 6.853518, 18.694221], [1.895295, 8.949584, 19.300946], [3.157703, 1.08329, 0.281743], [4.420849, 3.184254, 0.878082], [3.156328, 5.270625, 1.486997], [4.421397, 7.385368, 2.027425], [3.149937, 1.928526, 2.660343], [4.410196, 4.019503, 3.285136], [3.148843, 6.126338, 3.822861], [4.382455, 0.607519, 4.37002], [1.895295, 7.31752, 14.500336], [1.895295, 3.087907, 13.509004], [0.632201, 5.160761, 13.920336], [3.158974, 6.994057, 12.407417], [1.895295, 9.009619, 11.85869], [3.157706, 3.658171, 11.468069], [1.895295, 5.708869, 10.758285], [3.162364, 7.766035, 10.034468], [1.895295, 2.380727, 9.625771], [3.15083, 4.499684, 9.042561], [1.895295, 6.495469, 8.212081], [3.153089, 1.149754, 7.778763], [1.895295, 3.240205, 7.326153], [4.394717, 4.994793, 5.704974], [3.143463, 7.035543, 6.137049], [3.103124, 2.724423, 5.196208], [3.15967, 9.36282, 15.151553], [4.423592, 3.916192, 15.775867], [3.159224, 6.032389, 16.297485], [4.424374, 8.115781, 16.912016], [3.159563, 2.634103, 17.530599], [4.42359, 4.75963, 18.099583], [3.15946, 6.853518, 18.694221], [4.423973, 8.944739, 19.288966], [5.689064, 1.076923, 0.265965], [6.957279, 3.184254, 0.878082], [5.689064, 5.268089, 1.475893], [6.956731, 7.385368, 2.027425], [5.689064, 1.904868, 2.611136], [6.967933, 4.019503, 3.285136], [5.689064, 6.125311, 3.819123], [6.995673, 0.607519, 4.37002], [4.424161, 7.316834, 14.498877], [4.422616, 3.093515, 13.509781], [3.158389, 5.160761, 13.920336], [5.689064, 6.985832, 12.410643], [4.425824, 9.005269, 11.876477], [5.689064, 3.65893, 11.471577], [4.422968, 5.702196, 10.756979], [5.689064, 7.754751, 10.04993], [4.420468, 2.378539, 9.651118], [5.689064, 4.49298, 9.040709], [4.42369, 6.483422, 8.197347], [5.689064, 1.147751, 7.831572], [4.374267, 3.264882, 7.382003], [6.983411, 4.994793, 5.704974], [5.689064, 7.044019, 6.137346], [5.689064, 2.634649, 5.268451]]}, "relaxed_by_dft_angstrom": {"symbols": ["Cu", "Cu", "Cu", "Cu", "Cu", "Cu", "Cu", "Cu", "Cu", "Cu", "Cu", "Cu", "Cu", "Cu", "Cu", "Cu", "Cu", "Cu", "Cu", "Cu", "Cu", "Cu", "Cu", "Cu", "Cu", "Cu", "Cu", "Cu", "Cu", "Cu", "Cu", "Cu", "Cu", "Cu", "Cu", "Cu", "Cu", "Cu", "Cu", "Cu", "Cu", "Cu", "Cu", "Cu", "Cu", "Cu", "Cu", "Cu", "Cu", "Cu", "Cu", "Cu", "Cu", "Cu", "Cu", "Cu", "Cu", "Cu", "Cu", "Cu", "Cu", "Cu", "Cu", "Cu", "Cu", "Cu", "Cu", "Cu", "Cu", "Cu", "Cu", "Cu", "Cu", "Cu", "Cu", "Cu", "Cu", "Cu", "Cu", "Cu", "Cu", "Cu", "Cu", "Cu", "Cu", "Cu", "Cu", "Cu", "Cu", "Cu", "Cu", "Cu", "Cu", "Cu", "Cu", "Sb"], "cell": [[7.587539, 0.0, 0.0], [0.0, 7.587539, 0.0], [0.0, 2.402721, 19.598203]], "positions": [[5.689064, 9.368615, 15.14823], [6.954948, 3.916979, 15.773638], [5.689064, 6.031615, 16.298769], [6.953015, 8.118149, 16.911363], [5.689064, 2.635169, 17.522748], [6.954763, 4.759844, 18.10208], [5.689064, 6.850322, 18.68843], [6.9545, 8.945834, 19.288009], [0.632615, 1.082774, 0.283039], [1.895295, 3.182497, 0.892334], [0.634065, 5.27051, 1.481748], [1.895295, 7.402868, 2.054033], [0.640568, 1.925131, 2.668273], [1.895295, 4.004168, 3.308926], [0.64201, 6.127267, 3.819857], [1.895295, 0.67612, 4.427994], [6.953684, 7.316318, 14.503683], [6.956274, 3.099443, 13.505116], [5.689064, 5.163206, 13.930684], [0.63217, 6.997394, 12.407896], [6.952542, 9.01074, 11.872078], [0.633975, 3.65948, 11.458919], [6.95569, 5.70629, 10.753548], [0.627467, 7.771716, 10.038785], [6.957098, 2.37799, 9.644944], [0.641084, 4.500029, 9.042706], [6.95521, 6.487747, 8.212193], [0.63708, 1.143417, 7.781348], [7.009019, 3.267761, 7.382515], [1.895295, 4.930753, 5.664535], [0.649204, 7.016785, 6.145128], [0.691202, 2.732344, 5.181359], [0.629996, 9.367706, 15.153825], [1.895295, 3.917816, 15.776287], [0.631037, 6.033591, 16.301107], [1.895295, 8.121297, 16.919569], [0.631294, 2.635432, 17.529019], [1.895295, 4.761772, 18.106517], [0.630859, 6.852244, 18.694702], [1.895295, 8.951664, 19.303552], [3.157975, 1.082774, 0.283039], [4.422309, 3.181148, 0.884343], [3.156525, 5.27051, 1.481748], [4.421512, 7.386164, 2.031091], [3.150021, 1.925131, 2.668273], [4.410399, 4.019648, 3.278447], [3.148579, 6.127267, 3.819857], [4.383669, 0.595167, 4.376715], [1.895295, 7.317003, 14.507715], [1.895295, 3.092138, 13.507198], [0.632552, 5.165712, 13.930045], [3.15842, 6.997394, 12.407896], [1.895295, 9.016024, 11.852263], [3.156614, 3.65948, 11.458919], [1.895295, 5.71228, 10.755842], [3.163122, 7.771716, 10.038785], [1.895295, 2.380516, 9.617009], [3.149506, 4.500029, 9.042706], [1.895295, 6.505209, 8.229238], [3.15351, 1.143417, 7.781348], [1.895295, 3.234096, 7.321031], [4.389282, 4.984414, 5.684228], [3.141385, 7.016785, 6.145128], [3.099387, 2.732344, 5.181359], [3.160594, 9.367706, 15.153825], [4.42318, 3.916979, 15.773638], [3.159553, 6.033591, 16.301107], [4.425113, 8.118149, 16.911363], [3.159295, 2.635432, 17.529019], [4.423366, 4.759844, 18.10208], [3.159731, 6.852244, 18.694702], [4.423628, 8.945834, 19.288009], [5.689064, 1.074278, 0.268228], [6.95582, 3.181148, 0.884343], [5.689064, 5.267102, 1.472108], [6.956616, 7.386164, 2.031091], [5.689064, 1.900346, 2.616131], [6.967729, 4.019648, 3.278447], [5.689064, 6.122609, 3.815991], [6.99446, 0.595167, 4.376715], [4.424445, 7.316318, 14.503683], [4.421854, 3.099443, 13.505116], [3.158037, 5.165712, 13.930045], [5.689064, 6.989537, 12.407957], [4.425586, 9.01074, 11.872078], [5.689064, 3.659055, 11.462279], [4.422438, 5.70629, 10.753548], [5.689064, 7.762665, 10.049646], [4.421031, 2.37799, 9.644944], [5.689064, 4.492584, 9.04373], [4.422918, 6.487747, 8.212193], [5.689064, 1.145389, 7.824458], [4.369109, 3.267761, 7.382515], [6.988846, 4.984414, 5.684228], [5.689064, 7.020147, 6.143577], [5.689064, 2.629904, 5.268326]]}}, {"cell": "Σ9(221) tilt boundary with one Sb", "site": "in place of one Cu, 0.0 Å from site 2, with like sites only 2.53 Å apart, 10 neighbours at 2.51–2.65 Å and the next at 3.41", "energy_from_the_grain_eV": -0.424, "k_mesh": [4, 4, 2], "energy_eV": -636459.892906618, "stress_GPa": [[-0.554, -0.0, -0.0], [-0.0, -1.7843, 0.2298], [-0.0, 0.2298, -2.3115]], "total_site_moment_bohr_magnetons": 0.0, "start_made_by": "relaxation in the learned potential PET-OMat", "start_angstrom": {"symbols": ["Cu", "Cu", "Cu", "Cu", "Cu", "Cu", "Cu", "Cu", "Cu", "Cu", "Cu", "Cu", "Cu", "Cu", "Cu", "Cu", "Cu", "Cu", "Cu", "Cu", "Cu", "Cu", "Cu", "Cu", "Cu", "Cu", "Cu", "Cu", "Cu", "Cu", "Cu", "Cu", "Cu", "Cu", "Cu", "Cu", "Cu", "Cu", "Cu", "Cu", "Cu", "Cu", "Cu", "Cu", "Cu", "Cu", "Cu", "Cu", "Cu", "Cu", "Cu", "Cu", "Cu", "Cu", "Cu", "Cu", "Cu", "Cu", "Cu", "Cu", "Sb", "Cu", "Cu", "Cu", "Cu", "Cu", "Cu", "Cu", "Cu", "Cu", "Cu", "Cu", "Cu", "Cu", "Cu", "Cu", "Cu", "Cu", "Cu", "Cu", "Cu", "Cu", "Cu", "Cu", "Cu", "Cu", "Cu", "Cu", "Cu", "Cu", "Cu", "Cu", "Cu", "Cu", "Cu", "Cu"], "cell": [[7.587539, 0.0, 0.0], [0.0, 7.587539, 0.0], [0.0, 2.402721, 19.598203]], "positions": [[5.689064, 9.373763, 15.167772], [6.952106, 3.927342, 15.790754], [5.689064, 6.052467, 16.307323], [6.953183, 8.137767, 16.924169], [5.689064, 2.661205, 17.54242], [6.953498, 4.789014, 18.112154], [5.689064, 6.884206, 18.704755], [6.951142, 8.988224, 19.300058], [0.629604, 1.119067, 0.287712], [1.895295, 3.215277, 0.875274], [0.627494, 5.324427, 1.466595], [1.895295, 7.442191, 2.041306], [0.628323, 1.955023, 2.667945], [1.895295, 4.052468, 3.222486], [0.613419, 6.193642, 3.794139], [1.895295, 0.705731, 4.432077], [6.951623, 7.329531, 14.501055], [6.948719, 3.087036, 13.518597], [5.689064, 5.156312, 13.945044], [0.621574, 6.933417, 12.42035], [6.955623, 8.970329, 11.895999], [0.626345, 3.602853, 11.480633], [6.942163, 5.644919, 10.763211], [0.627188, 7.695244, 10.082086], [6.940454, 2.318467, 9.641366], [0.599907, 4.443598, 9.077355], [6.949886, 6.434013, 8.209228], [0.597426, 1.038455, 7.835663], [6.891868, 3.150201, 7.268607], [1.895295, 4.993486, 5.495089], [0.629626, 7.000752, 6.12658], [0.591884, 2.778986, 5.03229], [0.630264, 9.373557, 15.160736], [1.895295, 3.926675, 15.795097], [0.630506, 6.054153, 16.306732], [1.895295, 8.137736, 16.918977], [0.629385, 2.658096, 17.538612], [1.895295, 4.786659, 18.107222], [0.629846, 6.883577, 18.697315], [1.895295, 8.985903, 19.291876], [3.160985, 1.119067, 0.287712], [4.424777, 3.221999, 0.894244], [3.163095, 5.324427, 1.466595], [4.429147, 7.449935, 2.051571], [3.162266, 1.955023, 2.667945], [4.427982, 4.064737, 3.277488], [3.177171, 6.193642, 3.794139], [4.428474, 0.714076, 4.452025], [1.895295, 7.330318, 14.495717], [1.895295, 3.099394, 13.525368], [0.628976, 5.150993, 13.960549], [3.169016, 6.933417, 12.42035], [1.895295, 8.950478, 11.952801], [3.164245, 3.602853, 11.480633], [1.895295, 5.639969, 10.78511], [3.163401, 7.695244, 10.082086], [1.895295, 2.282204, 9.722916], [3.190682, 4.443598, 9.077355], [1.895295, 6.447438, 8.228557], [3.193164, 1.038455, 7.835663], [1.895295, 3.207896, 7.238549], [4.439245, 4.939386, 5.657323], [3.160963, 7.000752, 6.12658], [3.198705, 2.778986, 5.03229], [3.160326, 9.373557, 15.160736], [4.426023, 3.927342, 15.790754], [3.160084, 6.054153, 16.306732], [4.424946, 8.137767, 16.924169], [3.161204, 2.658096, 17.538612], [4.42463, 4.789014, 18.112154], [3.160744, 6.883577, 18.697315], [4.426986, 8.988224, 19.300058], [5.689064, 1.125051, 0.294684], [6.953351, 3.221999, 0.894244], [5.689064, 5.323268, 1.485593], [6.948981, 7.449935, 2.051571], [5.689064, 1.968786, 2.686546], [6.950146, 4.064737, 3.277488], [5.689064, 6.187374, 3.822199], [6.949655, 0.714076, 4.452025], [4.426506, 7.329531, 14.501055], [4.429409, 3.087036, 13.518597], [3.161613, 5.150993, 13.960549], [5.689064, 6.952383, 12.408912], [4.422505, 8.970329, 11.895999], [5.689064, 3.601082, 11.461075], [4.435966, 5.644919, 10.763211], [5.689064, 7.714732, 10.054676], [4.437675, 2.318467, 9.641366], [5.689064, 4.42945, 9.00622], [4.428243, 6.434013, 8.209228], [5.689064, 1.073219, 7.798809], [4.486261, 3.150201, 7.268607], [6.938883, 4.939386, 5.657323], [5.689064, 7.005355, 6.13256], [5.689064, 2.770996, 5.115527]]}, "relaxed_by_dft_angstrom": {"symbols": ["Cu", "Cu", "Cu", "Cu", "Cu", "Cu", "Cu", "Cu", "Cu", "Cu", "Cu", "Cu", "Cu", "Cu", "Cu", "Cu", "Cu", "Cu", "Cu", "Cu", "Cu", "Cu", "Cu", "Cu", "Cu", "Cu", "Cu", "Cu", "Cu", "Cu", "Cu", "Cu", "Cu", "Cu", "Cu", "Cu", "Cu", "Cu", "Cu", "Cu", "Cu", "Cu", "Cu", "Cu", "Cu", "Cu", "Cu", "Cu", "Cu", "Cu", "Cu", "Cu", "Cu", "Cu", "Cu", "Cu", "Cu", "Cu", "Cu", "Cu", "Sb", "Cu", "Cu", "Cu", "Cu", "Cu", "Cu", "Cu", "Cu", "Cu", "Cu", "Cu", "Cu", "Cu", "Cu", "Cu", "Cu", "Cu", "Cu", "Cu", "Cu", "Cu", "Cu", "Cu", "Cu", "Cu", "Cu", "Cu", "Cu", "Cu", "Cu", "Cu", "Cu", "Cu", "Cu", "Cu"], "cell": [[7.587539, 0.0, 0.0], [0.0, 7.587539, 0.0], [0.0, 2.402721, 19.598203]], "positions": [[5.689064, 9.379005, 15.170079], [6.950064, 3.928415, 15.788419], [5.689064, 6.052973, 16.309673], [6.95428, 8.141468, 16.924199], [5.689064, 2.661547, 17.541368], [6.953532, 4.789978, 18.113672], [5.689064, 6.884664, 18.702535], [6.951633, 8.989237, 19.301946], [0.630751, 1.116594, 0.287395], [1.895295, 3.213306, 0.876957], [0.628619, 5.323823, 1.46443], [1.895295, 7.440394, 2.045241], [0.629964, 1.950237, 2.669671], [1.895295, 4.051967, 3.221025], [0.613015, 6.191681, 3.795281], [1.895295, 0.700415, 4.438391], [6.950775, 7.328841, 14.507942], [6.946465, 3.093241, 13.513092], [5.689064, 5.163206, 13.950988], [0.620142, 6.936132, 12.423076], [6.957922, 8.977858, 11.887631], [0.625754, 3.604453, 11.471908], [6.942542, 5.649371, 10.757801], [0.628219, 7.702391, 10.0901], [6.940951, 2.320067, 9.632846], [0.601857, 4.442754, 9.077121], [6.9493, 6.44302, 8.232751], [0.596293, 1.02367, 7.84404], [6.888439, 3.139282, 7.264854], [1.895295, 4.987668, 5.491883], [0.625371, 6.986481, 6.132299], [0.590454, 2.784142, 5.01833], [0.629669, 9.380803, 15.160179], [1.895295, 3.9281, 15.793486], [0.63032, 6.055275, 16.30825], [1.895295, 8.142222, 16.916436], [0.628929, 2.66044, 17.535802], [1.895295, 4.788628, 18.108091], [0.630834, 6.884466, 18.696244], [1.895295, 8.987235, 19.290366], [3.159839, 1.116594, 0.287395], [4.424168, 3.219442, 0.894243], [3.161971, 5.323823, 1.46443], [4.430231, 7.450771, 2.0545], [3.160625, 1.950237, 2.669671], [4.428752, 4.064801, 3.272785], [3.177574, 6.191681, 3.795281], [4.428217, 0.708193, 4.455772], [1.895295, 7.331149, 14.500292], [1.895295, 3.107102, 13.520302], [0.628064, 5.155964, 13.96987], [3.170448, 6.936132, 12.423076], [1.895295, 8.955601, 11.949628], [3.164836, 3.604453, 11.471908], [1.895295, 5.643775, 10.780825], [3.16237, 7.702391, 10.0901], [1.895295, 2.282207, 9.724079], [3.188732, 4.442754, 9.077121], [1.895295, 6.446951, 8.245182], [3.194297, 1.02367, 7.84404], [1.895295, 3.190838, 7.239318], [4.441359, 4.929769, 5.643062], [3.165218, 6.986481, 6.132299], [3.200135, 2.784142, 5.01833], [3.16092, 9.380803, 15.160179], [4.428065, 3.928415, 15.788419], [3.16027, 6.055275, 16.30825], [4.423848, 8.141468, 16.924199], [3.161661, 2.66044, 17.535802], [4.424597, 4.789978, 18.113672], [3.159755, 6.884466, 18.696244], [4.426495, 8.989237, 19.301946], [5.689064, 1.123914, 0.293019], [6.953961, 3.219442, 0.894243], [5.689064, 5.320805, 1.482382], [6.947898, 7.450771, 2.0545], [5.689064, 1.966275, 2.688627], [6.949376, 4.064801, 3.272785], [5.689064, 6.188473, 3.821527], [6.949911, 0.708193, 4.455772], [4.427354, 7.328841, 14.507942], [4.431664, 3.093241, 13.513092], [3.162525, 5.155964, 13.96987], [5.689064, 6.959123, 12.408326], [4.420206, 8.977858, 11.887631], [5.689064, 3.600024, 11.443839], [4.435587, 5.649371, 10.757801], [5.689064, 7.727706, 10.063406], [4.437178, 2.320067, 9.632846], [5.689064, 4.428739, 9.000674], [4.428828, 6.44302, 8.232751], [5.689064, 1.066076, 7.805121], [4.489689, 3.139282, 7.264854], [6.93677, 4.929769, 5.643062], [5.689064, 6.990697, 6.141975], [5.689064, 2.772204, 5.104762]]}}, {"cell": "Σ9(221) tilt boundary with one Sb", "site": "in place of one Cu, 0.2 Å from site 3, with like sites only 2.53 Å apart, 11 neighbours at 2.45–2.92 Å and the next at 3.43", "energy_from_the_grain_eV": -0.363, "k_mesh": [4, 4, 2], "energy_eV": -636459.8764248638, "stress_GPa": [[-0.471, -0.0, -0.0], [-0.0, -1.7258, 0.0027], [-0.0, 0.0027, -1.6669]], "total_site_moment_bohr_magnetons": 0.0, "start_made_by": "relaxation in the learned potential PET-OMat", "start_angstrom": {"symbols": ["Cu", "Cu", "Cu", "Cu", "Cu", "Cu", "Cu", "Cu", "Cu", "Cu", "Cu", "Cu", "Cu", "Cu", "Cu", "Cu", "Cu", "Cu", "Cu", "Cu", "Cu", "Cu", "Cu", "Cu", "Cu", "Cu", "Cu", "Cu", "Cu", "Cu", "Cu", "Cu", "Cu", "Cu", "Cu", "Cu", "Cu", "Cu", "Cu", "Cu", "Cu", "Cu", "Cu", "Cu", "Cu", "Cu", "Cu", "Cu", "Cu", "Cu", "Cu", "Cu", "Cu", "Cu", "Cu", "Cu", "Cu", "Cu", "Cu", "Cu", "Cu", "Cu", "Cu", "Cu", "Cu", "Cu", "Cu", "Cu", "Cu", "Cu", "Cu", "Cu", "Cu", "Cu", "Cu", "Cu", "Cu", "Cu", "Cu", "Cu", "Cu", "Cu", "Cu", "Cu", "Sb", "Cu", "Cu", "Cu", "Cu", "Cu", "Cu", "Cu", "Cu", "Cu", "Cu", "Cu"], "cell": [[7.587539, 0.0, 0.0], [0.0, 7.587539, 0.0], [0.0, 2.402721, 19.598203]], "positions": [[5.689645, 9.395589, 15.190578], [6.959097, 3.91782, 15.830477], [5.693657, 6.084715, 16.353136], [6.95624, 8.152539, 16.932806], [5.691893, 2.663121, 17.589684], [6.953754, 4.798558, 18.141806], [5.690043, 6.90183, 18.735442], [6.954998, 8.98965, 19.33922], [0.630705, 1.127088, 0.323793], [1.894608, 3.232629, 0.92079], [0.630705, 5.322518, 1.518062], [1.894251, 7.449161, 2.092193], [0.630705, 1.975126, 2.698728], [1.895025, 4.060784, 3.325021], [0.630705, 6.173314, 3.851788], [1.895303, 0.734862, 4.461828], [6.961712, 7.353502, 14.448039], [6.966819, 3.106778, 13.508226], [5.712643, 5.167232, 14.07692], [0.630705, 6.795328, 12.317381], [7.019116, 8.915907, 11.907605], [0.630705, 3.618096, 11.42518], [6.974773, 5.608339, 10.540789], [0.630705, 7.72666, 10.016011], [6.957789, 2.351611, 9.614411], [0.630705, 4.391758, 8.82354], [6.955507, 6.451772, 8.149767], [0.630705, 1.085608, 7.788525], [6.953884, 3.080807, 7.205689], [1.894836, 4.941233, 5.718706], [0.630705, 7.024752, 6.111537], [0.630705, 2.782822, 5.114175], [0.630705, 9.383566, 15.167747], [1.889852, 3.91782, 15.830477], [0.630705, 6.070406, 16.323324], [1.892708, 8.152539, 16.932806], [0.630705, 2.659092, 17.577887], [1.895195, 4.798558, 18.141806], [0.630705, 6.896358, 18.721504], [1.893951, 8.98965, 19.33922], [3.158718, 1.127969, 0.331936], [4.424474, 3.235024, 0.929786], [3.159362, 5.324915, 1.522459], [4.424474, 7.450119, 2.095157], [3.159636, 1.975453, 2.702282], [4.424474, 4.0618, 3.327832], [3.158863, 6.17469, 3.851495], [4.424474, 0.734454, 4.46538], [1.887236, 7.353502, 14.448039], [1.88213, 3.106778, 13.508226], [0.630705, 5.164272, 14.010412], [3.102929, 6.695977, 12.323571], [1.829832, 8.915907, 11.907605], [3.136683, 3.719461, 11.454386], [1.874175, 5.608339, 10.540789], [3.131066, 7.709454, 9.993228], [1.89116, 2.351611, 9.614411], [3.155856, 4.396186, 8.83806], [1.893442, 6.451772, 8.149767], [3.160445, 1.089748, 7.774943], [1.895064, 3.080807, 7.205689], [4.424474, 4.944141, 5.71445], [3.158655, 7.020219, 6.111212], [3.160163, 2.782733, 5.115765], [3.159303, 9.395589, 15.190578], [4.424474, 3.939706, 15.873623], [3.155292, 6.084715, 16.353136], [4.424474, 8.1568, 16.942619], [3.157056, 2.663121, 17.589684], [4.424474, 4.805104, 18.163082], [3.158906, 6.90183, 18.735442], [4.424474, 8.992571, 19.343131], [5.69023, 1.127969, 0.331936], [6.954341, 3.232629, 0.92079], [5.689587, 5.324915, 1.522459], [6.954698, 7.449161, 2.092193], [5.689313, 1.975453, 2.702282], [6.953923, 4.060784, 3.325021], [5.690086, 6.17469, 3.851495], [6.953646, 0.734862, 4.461828], [4.424474, 7.314742, 14.483472], [4.424474, 3.220613, 13.577655], [3.136306, 5.167232, 14.07692], [5.746019, 6.695977, 12.323571], [4.424474, 8.9012, 12.044223], [5.712266, 3.719461, 11.454386], [4.424474, 5.614258, 10.539864], [5.717882, 7.709454, 9.993228], [4.424474, 2.364156, 9.596263], [5.693092, 4.396186, 8.83806], [4.424474, 6.454479, 8.150891], [5.688504, 1.089748, 7.774943], [4.424474, 3.09266, 7.206859], [6.954112, 4.941233, 5.718706], [5.690294, 7.020219, 6.111212], [5.688786, 2.782733, 5.115765]]}, "relaxed_by_dft_angstrom": {"symbols": ["Cu", "Cu", "Cu", "Cu", "Cu", "Cu", "Cu", "Cu", "Cu", "Cu", "Cu", "Cu", "Cu", "Cu", "Cu", "Cu", "Cu", "Cu", "Cu", "Cu", "Cu", "Cu", "Cu", "Cu", "Cu", "Cu", "Cu", "Cu", "Cu", "Cu", "Cu", "Cu", "Cu", "Cu", "Cu", "Cu", "Cu", "Cu", "Cu", "Cu", "Cu", "Cu", "Cu", "Cu", "Cu", "Cu", "Cu", "Cu", "Cu", "Cu", "Cu", "Cu", "Cu", "Cu", "Cu", "Cu", "Cu", "Cu", "Cu", "Cu", "Cu", "Cu", "Cu", "Cu", "Cu", "Cu", "Cu", "Cu", "Cu", "Cu", "Cu", "Cu", "Cu", "Cu", "Cu", "Cu", "Cu", "Cu", "Cu", "Cu", "Cu", "Cu", "Cu", "Cu", "Sb", "Cu", "Cu", "Cu", "Cu", "Cu", "Cu", "Cu", "Cu", "Cu", "Cu", "Cu"], "cell": [[7.587539, 0.0, 0.0], [0.0, 7.587539, 0.0], [0.0, 2.402721, 19.598203]], "positions": [[5.69197, 9.40797, 15.190251], [6.959865, 3.920089, 15.824285], [5.692724, 6.086678, 16.351709], [6.956899, 8.158987, 16.930215], [5.692951, 2.666175, 17.586348], [6.952419, 4.801123, 18.141872], [5.689478, 6.905323, 18.730518], [6.954803, 8.992479, 19.339493], [0.630705, 1.127399, 0.32222], [1.895155, 3.23301, 0.920866], [0.630705, 5.32164, 1.515514], [1.89386, 7.448916, 2.094291], [0.630705, 1.973251, 2.700607], [1.895874, 4.060027, 3.323499], [0.630705, 6.172368, 3.852675], [1.89518, 0.730428, 4.461709], [6.961926, 7.348674, 14.472809], [6.970724, 3.121403, 13.49535], [5.711257, 5.17544, 14.077886], [0.630705, 6.826752, 12.331122], [7.019623, 8.932452, 11.882376], [0.630705, 3.60409, 11.396665], [6.972459, 5.60804, 10.566698], [0.630705, 7.715562, 10.012209], [6.957593, 2.334204, 9.59908], [0.630705, 4.382566, 8.851146], [6.956039, 6.441046, 8.158686], [0.630705, 1.081464, 7.788409], [6.953171, 3.086074, 7.21312], [1.895416, 4.935187, 5.707701], [0.630705, 7.017614, 6.115838], [0.630705, 2.784357, 5.113255], [0.630705, 9.392405, 15.162567], [1.889084, 3.920089, 15.824285], [0.630705, 6.067033, 16.32859], [1.892049, 8.158987, 16.930215], [0.630705, 2.662094, 17.574253], [1.89653, 4.801123, 18.141872], [0.630705, 6.900607, 18.7185], [1.894145, 8.992479, 19.339493], [3.158984, 1.127967, 0.331369], [4.424474, 3.235007, 0.930401], [3.159657, 5.324337, 1.518895], [4.424474, 7.449898, 2.098267], [3.159674, 1.973587, 2.704109], [4.424474, 4.061105, 3.326185], [3.158866, 6.173876, 3.851176], [4.424474, 0.729078, 4.466316], [1.887022, 7.348674, 14.472809], [1.878225, 3.121403, 13.49535], [0.630705, 5.17502, 14.010023], [3.098014, 6.715323, 12.336234], [1.829325, 8.932452, 11.882376], [3.13502, 3.693076, 11.42459], [1.876489, 5.60804, 10.566698], [3.132671, 7.699971, 9.992047], [1.891356, 2.334204, 9.59908], [3.156594, 4.389526, 8.86344], [1.89291, 6.441046, 8.158686], [3.160459, 1.082259, 7.773295], [1.895777, 3.086074, 7.21312], [4.424474, 4.937117, 5.705277], [3.158124, 7.010508, 6.114375], [3.159982, 2.783006, 5.115035], [3.156978, 9.40797, 15.190251], [4.424474, 3.940902, 15.86977], [3.156224, 6.086678, 16.351709], [4.424474, 8.165059, 16.938157], [3.155997, 2.666175, 17.586348], [4.424474, 4.808393, 18.161612], [3.159471, 6.905323, 18.730518], [4.424474, 8.996255, 19.341804], [5.689965, 1.127967, 0.331369], [6.953794, 3.23301, 0.920866], [5.689291, 5.324337, 1.518895], [6.955088, 7.448916, 2.094291], [5.689275, 1.973587, 2.704109], [6.953074, 4.060027, 3.323499], [5.690083, 6.173876, 3.851176], [6.953768, 0.730428, 4.461709], [4.424474, 7.323444, 14.496246], [4.424474, 3.236727, 13.570803], [3.137692, 5.17544, 14.077886], [5.750934, 6.715323, 12.336234], [4.424474, 8.90838, 12.044194], [5.713929, 3.693076, 11.42459], [4.424474, 5.61181, 10.564648], [5.716278, 7.699971, 9.992047], [4.424474, 2.3462, 9.581145], [5.692354, 4.389526, 8.86344], [4.424474, 6.444708, 8.160137], [5.68849, 1.082259, 7.773295], [4.424474, 3.096453, 7.213612], [6.953532, 4.935187, 5.707701], [5.690825, 7.010508, 6.114375], [5.688966, 2.783006, 5.115035]]}}, {"cell": "clean Σ5(100) twist boundary", "dft_version": "0.2.0", "k_mesh": [4, 4, 2], "energy_eV": -663116.5369925527, "stress_GPa": [[1.9178, -0.0, -0.0], [-0.0, 1.9178, -0.0], [-0.0, -0.0, 0.3681]], "total_site_moment_bohr_magnetons": 0.0, "start_made_by": "relaxation in the learned potential PET-OMat", "start_angstrom": {"symbols": ["Cu", "Cu", "Cu", "Cu", "Cu", "Cu", "Cu", "Cu", "Cu", "Cu", "Cu", "Cu", "Cu", "Cu", "Cu", "Cu", "Cu", "Cu", "Cu", "Cu", "Cu", "Cu", "Cu", "Cu", "Cu", "Cu", "Cu", "Cu", "Cu", "Cu", "Cu", "Cu", "Cu", "Cu", "Cu", "Cu", "Cu", "Cu", "Cu", "Cu", "Cu", "Cu", "Cu", "Cu", "Cu", "Cu", "Cu", "Cu", "Cu", "Cu", "Cu", "Cu", "Cu", "Cu", "Cu", "Cu", "Cu", "Cu", "Cu", "Cu", "Cu", "Cu", "Cu", "Cu", "Cu", "Cu", "Cu", "Cu", "Cu", "Cu", "Cu", "Cu", "Cu", "Cu", "Cu", "Cu", "Cu", "Cu", "Cu", "Cu", "Cu", "Cu", "Cu", "Cu", "Cu", "Cu", "Cu", "Cu", "Cu", "Cu", "Cu", "Cu", "Cu", "Cu", "Cu", "Cu", "Cu", "Cu", "Cu", "Cu"], "cell": [[7.587539, -2.52918, 0.0], [2.52918, 7.587539, 0.0], [0.0, 0.0, 18.470154]], "positions": [[7.261656, 2.404228, 14.941692], [2.287667, 2.34322, 14.941692], [2.275986, 4.945088, 14.718425], [9.851844, 5.017777, 14.941692], [7.407034, -0.10159, 14.941692], [8.618643, 3.662441, 16.676034], [3.520868, 3.698556, 16.676034], [6.051698, 1.131611, 16.676034], [1.011396, 1.151319, 16.74681], [8.616992, 1.171027, 16.676034], [9.851674, 4.936952, 0.010568], [7.326209, -0.10142, 0.010568], [7.342481, 2.404058, 0.010568], [2.287837, 2.424045, 0.010568], [2.275986, 4.945088, 0.010568], [1.011396, 1.151319, 1.74448], [8.616992, 1.171027, 1.815255], [8.618643, 3.662441, 1.815255], [3.520868, 3.698556, 1.815255], [6.051698, 1.131611, 1.815255], [2.287667, 2.34322, 3.549598], [2.275986, 4.945088, 3.772865], [4.793484, 2.488598, 3.549598], [7.407034, -0.10159, 3.549598], [7.261656, 2.404228, 3.549598], [8.144241, 2.110033, 12.784675], [2.581862, 3.225805, 12.784675], [9.557648, 4.135192, 12.784675], [6.524449, 0.192605, 12.784675], [1.011396, 1.151319, 13.007942], [2.275986, 4.945088, 10.979556], [4.32593, 3.430202, 11.050332], [6.320052, 1.936674, 11.050332], [8.348638, 0.365964, 11.050332], [7.81358, 3.930795, 11.050332], [6.58921, 0.144246, 9.245645], [1.011396, 1.151319, 9.245645], [8.07948, 2.158392, 9.245645], [2.533503, 3.161043, 9.245645], [9.606008, 4.199954, 9.245645], [8.348638, 0.365964, 7.440958], [2.755221, 1.401616, 7.440958], [2.275986, 4.945088, 7.511734], [4.32593, 3.430202, 7.440958], [6.320052, 1.936674, 7.440958], [2.581862, 3.225805, 5.706615], [9.557648, 4.135192, 5.706615], [6.524449, 0.192605, 5.706615], [1.011396, 1.151319, 5.483348], [8.144241, 2.110033, 5.706615], [2.203297, -0.124952, 14.941692], [7.346026, 4.872399, 14.941692], [4.805165, -0.113271, 14.718425], [4.793484, 2.488598, 14.941692], [4.877854, 4.956769, 14.941692], [3.560284, 1.133261, 16.676034], [6.050047, -1.359803, 16.676034], [3.522518, 6.18997, 16.676034], [6.069755, 3.680498, 16.74681], [6.087813, 6.229386, 16.676034], [4.793315, 2.407773, 0.010568], [4.797029, 4.956939, 0.010568], [2.284122, -0.125121, 0.010568], [7.346196, 4.953224, 0.010568], [4.805165, -0.113271, 0.010568], [6.069755, 3.680498, 1.74448], [6.087813, 6.229386, 1.815255], [3.560284, 1.133261, 1.815255], [6.050047, -1.359803, 1.815255], [3.522518, 6.18997, 1.815255], [7.346026, 4.872399, 3.549598], [4.805165, -0.113271, 3.772865], [9.851844, 5.017777, 3.549598], [4.877854, 4.956769, 3.549598], [2.203297, -0.124952, 3.549598], [3.085882, -0.419147, 12.784675], [7.640221, 5.754985, 12.784675], [4.499289, 1.606012, 12.784675], [3.995269, 5.250964, 12.784675], [6.069755, 3.680498, 13.007942], [4.805165, -0.113271, 10.979556], [6.85511, -1.628157, 11.050332], [3.790872, 6.995033, 11.050332], [5.819459, 5.424323, 11.050332], [2.755221, 1.401616, 11.050332], [4.060031, 5.202605, 9.245645], [6.069755, 3.680498, 9.245645], [3.021121, -0.370788, 9.245645], [7.591862, 5.690223, 9.245645], [4.547649, 1.670774, 9.245645], [5.819459, 5.424323, 7.440958], [7.81358, 3.930795, 7.440958], [4.805165, -0.113271, 7.511734], [6.85511, -1.628157, 7.440958], [3.790872, 6.995033, 7.440958], [7.640221, 5.754985, 5.706615], [4.499289, 1.606012, 5.706615], [3.995269, 5.250964, 5.706615], [6.069755, 3.680498, 5.483348], [3.085882, -0.419147, 5.706615]]}, "relaxed_by_dft_angstrom": {"symbols": ["Cu", "Cu", "Cu", "Cu", "Cu", "Cu", "Cu", "Cu", "Cu", "Cu", "Cu", "Cu", "Cu", "Cu", "Cu", "Cu", "Cu", "Cu", "Cu", "Cu", "Cu", "Cu", "Cu", "Cu", "Cu", "Cu", "Cu", "Cu", "Cu", "Cu", "Cu", "Cu", "Cu", "Cu", "Cu", "Cu", "Cu", "Cu", "Cu", "Cu", "Cu", "Cu", "Cu", "Cu", "Cu", "Cu", "Cu", "Cu", "Cu", "Cu", "Cu", "Cu", "Cu", "Cu", "Cu", "Cu", "Cu", "Cu", "Cu", "Cu", "Cu", "Cu", "Cu", "Cu", "Cu", "Cu", "Cu", "Cu", "Cu", "Cu", "Cu", "Cu", "Cu", "Cu", "Cu", "Cu", "Cu", "Cu", "Cu", "Cu", "Cu", "Cu", "Cu", "Cu", "Cu", "Cu", "Cu", "Cu", "Cu", "Cu", "Cu", "Cu", "Cu", "Cu", "Cu", "Cu", "Cu", "Cu", "Cu", "Cu"], "cell": [[7.587539, -2.52918, 0.0], [2.52918, 7.587539, 0.0], [0.0, 0.0, 18.470154]], "positions": [[7.261656, 2.404228, 14.941692], [2.287667, 2.34322, 14.941692], [2.275986, 4.945088, 14.718425], [9.851844, 5.017777, 14.941692], [7.407034, -0.10159, 14.941692], [8.618643, 3.662441, 16.676035], [3.520868, 3.698556, 16.676035], [6.051698, 1.131611, 16.676035], [1.011396, 1.151319, 16.74681], [8.616992, 1.171027, 16.676035], [9.851674, 4.936952, 0.010568], [7.326209, -0.10142, 0.010568], [7.342481, 2.404058, 0.010568], [2.287836, 2.424045, 0.010568], [2.275986, 4.945088, 0.010568], [1.011396, 1.151319, 1.744479], [8.616992, 1.171027, 1.815255], [8.618643, 3.662441, 1.815255], [3.520868, 3.698556, 1.815255], [6.051698, 1.131611, 1.815255], [2.287667, 2.34322, 3.549598], [2.275986, 4.945088, 3.772865], [4.793484, 2.488598, 3.549598], [7.407034, -0.10159, 3.549598], [7.261656, 2.404228, 3.549598], [8.144241, 2.110032, 12.784675], [2.581862, 3.225805, 12.784675], [9.557649, 4.135192, 12.784675], [6.524449, 0.192605, 12.784675], [1.011396, 1.151319, 13.007942], [2.275986, 4.945088, 10.979556], [4.32593, 3.430202, 11.050332], [6.320052, 1.936674, 11.050332], [8.348638, 0.365964, 11.050332], [7.81358, 3.930795, 11.050332], [6.58921, 0.144246, 9.245645], [1.011396, 1.151319, 9.245645], [8.07948, 2.158392, 9.245645], [2.533503, 3.161043, 9.245645], [9.606008, 4.199954, 9.245645], [8.348638, 0.365964, 7.440958], [2.755221, 1.401616, 7.440958], [2.275986, 4.945088, 7.511733], [4.32593, 3.430202, 7.440958], [6.320052, 1.936674, 7.440958], [2.581862, 3.225805, 5.706615], [9.557649, 4.135192, 5.706615], [6.524449, 0.192605, 5.706615], [1.011396, 1.151319, 5.483348], [8.144241, 2.110032, 5.706615], [2.203297, -0.124952, 14.941692], [7.346026, 4.872399, 14.941692], [4.805165, -0.113271, 14.718425], [4.793484, 2.488598, 14.941692], [4.877854, 4.956769, 14.941692], [3.560283, 1.133261, 16.676035], [6.050047, -1.359803, 16.676035], [3.522518, 6.18997, 16.676035], [6.069755, 3.680498, 16.74681], [6.087813, 6.229386, 16.676035], [4.793315, 2.407773, 0.010568], [4.797029, 4.956939, 0.010568], [2.284122, -0.125122, 0.010568], [7.346196, 4.953224, 0.010568], [4.805165, -0.113271, 0.010568], [6.069755, 3.680498, 1.744479], [6.087813, 6.229386, 1.815255], [3.560283, 1.133261, 1.815255], [6.050047, -1.359803, 1.815255], [3.522518, 6.18997, 1.815255], [7.346026, 4.872399, 3.549598], [4.805165, -0.113271, 3.772865], [9.851844, 5.017777, 3.549598], [4.877854, 4.956769, 3.549598], [2.203297, -0.124952, 3.549598], [3.085882, -0.419147, 12.784675], [7.640221, 5.754985, 12.784675], [4.499289, 1.606012, 12.784675], [3.995269, 5.250964, 12.784675], [6.069755, 3.680498, 13.007942], [4.805165, -0.113271, 10.979556], [6.85511, -1.628158, 11.050332], [3.790872, 6.995033, 11.050332], [5.819459, 5.424323, 11.050332], [2.755221, 1.401616, 11.050332], [4.060031, 5.202605, 9.245645], [6.069755, 3.680498, 9.245645], [3.02112, -0.370788, 9.245645], [7.591862, 5.690223, 9.245645], [4.547648, 1.670774, 9.245645], [5.819459, 5.424323, 7.440958], [7.81358, 3.930795, 7.440958], [4.805165, -0.113271, 7.511733], [6.85511, -1.628158, 7.440958], [3.790872, 6.995033, 7.440958], [7.640221, 5.754985, 5.706615], [4.499289, 1.606012, 5.706615], [3.995269, 5.250964, 5.706615], [6.069755, 3.680498, 5.483348], [3.085882, -0.419147, 5.706615]]}}, {"cell": "Σ5(100) twist boundary with one Sb", "site": "in place of one Cu, 0.0 Å from site 2, 12 neighbours at 2.70–2.72 Å and the next at 3.52", "energy_from_the_grain_eV": -0.812, "k_mesh": [4, 4, 2], "energy_eV": -662984.4668998691, "stress_GPa": [[0.6581, 0.0, 0.0], [0.0, 0.6581, 0.0], [0.0, 0.0, -1.0773]], "total_site_moment_bohr_magnetons": 0.0, "start_made_by": "relaxation in the learned potential PET-OMat", "start_angstrom": {"symbols": ["Cu", "Cu", "Cu", "Cu", "Cu", "Cu", "Cu", "Cu", "Cu", "Cu", "Cu", "Cu", "Cu", "Cu", "Cu", "Cu", "Cu", "Cu", "Cu", "Cu", "Cu", "Sb", "Cu", "Cu", "Cu", "Cu", "Cu", "Cu", "Cu", "Cu", "Cu", "Cu", "Cu", "Cu", "Cu", "Cu", "Cu", "Cu", "Cu", "Cu", "Cu", "Cu", "Cu", "Cu", "Cu", "Cu", "Cu", "Cu", "Cu", "Cu", "Cu", "Cu", "Cu", "Cu", "Cu", "Cu", "Cu", "Cu", "Cu", "Cu", "Cu", "Cu", "Cu", "Cu", "Cu", "Cu", "Cu", "Cu", "Cu", "Cu", "Cu", "Cu", "Cu", "Cu", "Cu", "Cu", "Cu", "Cu", "Cu", "Cu", "Cu", "Cu", "Cu", "Cu", "Cu", "Cu", "Cu", "Cu", "Cu", "Cu", "Cu", "Cu", "Cu", "Cu", "Cu", "Cu", "Cu", "Cu", "Cu", "Cu"], "cell": [[7.587539, -2.52918, 0.0], [2.52918, 7.587539, 0.0], [0.0, 0.0, 18.470154]], "positions": [[7.260467, 2.407362, 14.935329], [2.288719, 2.344783, 14.935329], [2.276703, 4.948557, 14.717013], [9.852226, 5.023152, 14.935329], [7.410805, -0.097827, 14.934395], [8.620419, 3.666833, 16.659077], [3.520526, 3.701102, 16.659077], [6.049821, 1.135314, 16.656265], [1.012113, 1.154788, 16.72942], [8.616787, 1.175554, 16.659077], [9.85731, 4.948589, -0.019113], [7.320976, -0.096066, -0.018608], [7.335031, 2.412445, -0.019113], [2.283635, 2.419346, -0.019113], [2.276703, 4.948557, -0.019037], [1.012113, 1.154788, 1.7259], [8.579146, 1.153357, 1.755779], [8.598221, 3.704473, 1.755779], [3.542724, 3.663461, 1.755779], [6.036769, 1.139768, 1.78786], [2.279835, 2.262214, 3.56944], [2.276703, 4.948557, 3.793203], [4.772604, 2.465125, 3.542389], [7.380809, -0.076524, 3.542389], [7.177898, 2.416245, 3.56944], [8.147865, 2.11355, 12.789755], [2.58253, 3.23218, 12.789755], [9.558414, 4.135754, 12.789755], [6.524138, 0.200637, 12.790497], [1.012113, 1.154788, 13.011507], [2.276703, 4.948557, 10.990108], [4.326015, 3.433656, 11.065514], [6.320518, 1.94263, 11.067842], [8.34934, 0.370065, 11.065514], [7.81493, 3.934279, 11.065514], [6.586648, 0.146258, 9.276583], [1.012113, 1.154788, 9.273596], [8.078088, 2.160635, 9.270562], [2.535445, 3.162403, 9.270562], [9.605499, 4.205531, 9.270562], [8.342564, 0.36142, 7.484115], [2.766807, 1.396277, 7.480238], [2.276703, 4.948557, 7.547439], [4.33466, 3.42688, 7.484115], [6.311962, 1.929273, 7.480238], [2.571485, 3.17146, 5.780908], [9.56946, 4.196475, 5.780908], [6.52527, 0.181418, 5.725322], [1.012113, 1.154788, 5.516026], [8.087144, 2.124595, 5.780908], [2.20096, -0.121777, 14.934395], [7.347037, 4.872814, 14.934395], [4.805882, -0.109802, 14.712193], [4.793907, 2.49512, 14.934395], [4.880477, 4.960573, 14.935329], [3.560766, 1.134136, 16.656265], [6.050998, -1.353741, 16.656265], [3.524158, 6.192381, 16.659077], [6.070472, 3.683967, 16.72942], [6.091124, 6.232621, 16.656265], [4.792146, 2.405292, -0.018608], [4.805914, 4.955489, -0.019113], [2.290788, -0.123538, -0.018608], [7.348798, 4.962643, -0.018608], [4.805882, -0.109802, -0.018091], [6.070472, 3.683967, 1.7259], [6.104176, 6.228167, 1.78786], [3.556312, 1.121084, 1.78786], [6.055452, -1.340689, 1.78786], [3.561799, 6.214578, 1.755779], [7.36834, 4.90281, 3.542389], [4.805882, -0.109802, 3.776533], [9.861109, 5.105721, 3.56944], [4.963047, 4.95169, 3.56944], [2.230955, -0.14308, 3.542389], [3.087627, -0.420241, 12.790497], [7.645501, 5.759481, 12.790497], [4.495444, 1.608453, 12.790497], [3.99308, 5.254385, 12.789755], [6.070472, 3.683967, 13.011507], [4.805882, -0.109802, 11.000617], [6.858314, -1.624437, 11.067842], [3.791604, 6.997869, 11.065514], [5.820427, 5.425305, 11.067842], [2.75345, 1.404833, 11.067842], [4.062857, 5.2073, 9.270562], [6.070472, 3.683967, 9.273596], [3.025117, -0.365863, 9.276583], [7.591123, 5.696971, 9.276583], [4.549822, 1.670963, 9.276583], [5.828983, 5.438661, 7.480238], [7.806285, 3.941055, 7.484115], [4.805882, -0.109802, 7.538475], [6.844958, -1.615881, 7.480238], [3.798381, 7.006514, 7.484115], [7.626282, 5.758349, 5.725322], [4.514663, 1.609585, 5.725322], [4.0538, 5.243339, 5.780908], [6.070472, 3.683967, 5.516026], [3.086495, -0.401022, 5.725322]]}, "relaxed_by_dft_angstrom": {"symbols": ["Cu", "Cu", "Cu", "Cu", "Cu", "Cu", "Cu", "Cu", "Cu", "Cu", "Cu", "Cu", "Cu", "Cu", "Cu", "Cu", "Cu", "Cu", "Cu", "Cu", "Cu", "Sb", "Cu", "Cu", "Cu", "Cu", "Cu", "Cu", "Cu", "Cu", "Cu", "Cu", "Cu", "Cu", "Cu", "Cu", "Cu", "Cu", "Cu", "Cu", "Cu", "Cu", "Cu", "Cu", "Cu", "Cu", "Cu", "Cu", "Cu", "Cu", "Cu", "Cu", "Cu", "Cu", "Cu", "Cu", "Cu", "Cu", "Cu", "Cu", "Cu", "Cu", "Cu", "Cu", "Cu", "Cu", "Cu", "Cu", "Cu", "Cu", "Cu", "Cu", "Cu", "Cu", "Cu", "Cu", "Cu", "Cu", "Cu", "Cu", "Cu", "Cu", "Cu", "Cu", "Cu", "Cu", "Cu", "Cu", "Cu", "Cu", "Cu", "Cu", "Cu", "Cu", "Cu", "Cu", "Cu", "Cu", "Cu", "Cu"], "cell": [[7.587539, -2.52918, 0.0], [2.52918, 7.587539, 0.0], [0.0, 0.0, 18.470154]], "positions": [[7.261169, 2.408261, 14.933304], [2.287819, 2.345485, 14.933304], [2.276703, 4.948557, 14.720906], [9.853126, 5.02245, 14.933304], [7.410581, -0.096343, 14.933776], [8.61942, 3.668065, 16.657905], [3.521525, 3.699869, 16.657905], [6.046921, 1.140138, 16.65224], [1.012113, 1.154788, 16.727913], [8.615554, 1.174555, 16.657905], [9.858591, 4.949303, -0.021028], [7.316783, -0.091675, -0.022838], [7.334316, 2.413727, -0.021028], [2.282353, 2.418632, -0.021028], [2.276703, 4.948557, -0.023132], [1.012113, 1.154788, 1.71976], [8.573348, 1.153328, 1.751532], [8.598193, 3.710271, 1.751532], [3.542752, 3.657664, 1.751532], [6.031904, 1.143338, 1.788765], [2.272943, 2.254435, 3.570162], [2.276703, 4.948557, 3.777583], [4.766471, 2.466021, 3.546323], [7.381706, -0.070391, 3.546323], [7.170119, 2.423138, 3.570162], [8.149269, 2.113535, 12.789539], [2.582545, 3.233585, 12.789539], [9.558399, 4.13435, 12.789539], [6.525577, 0.199959, 12.79034], [1.012113, 1.154788, 13.009875], [2.276703, 4.948557, 10.985196], [4.32557, 3.436017, 11.066546], [6.320103, 1.940896, 11.068522], [8.351702, 0.37051, 11.066546], [7.815375, 3.931917, 11.066546], [6.589831, 0.14441, 9.279933], [1.012113, 1.154788, 9.276195], [8.076881, 2.158461, 9.270821], [2.537619, 3.161197, 9.270821], [9.603325, 4.206738, 9.270821], [8.344733, 0.358834, 7.48527], [2.770374, 1.397595, 7.483811], [2.276703, 4.948557, 7.549404], [4.337246, 3.429049, 7.48527], [6.31328, 1.925706, 7.483811], [2.577878, 3.173095, 5.782907], [9.563067, 4.19484, 5.782907], [6.523713, 0.174648, 5.729923], [1.012113, 1.154788, 5.522754], [8.088779, 2.118202, 5.782907], [2.201183, -0.123261, 14.933776], [7.348521, 4.873038, 14.933776], [4.805882, -0.109802, 14.712605], [4.792423, 2.494897, 14.933776], [4.879775, 4.959673, 14.933304], [3.555942, 1.131236, 16.65224], [6.055823, -1.350841, 16.65224], [3.525391, 6.19338, 16.657905], [6.070472, 3.683967, 16.727913], [6.094024, 6.227796, 16.65224], [4.787755, 2.401098, -0.022838], [4.806628, 4.954208, -0.021028], [2.294982, -0.12793, -0.022838], [7.35319, 4.966837, -0.022838], [4.805882, -0.109802, -0.023104], [6.070472, 3.683967, 1.71976], [6.109041, 6.224597, 1.788765], [3.552742, 1.116219, 1.788765], [6.059022, -1.335824, 1.788765], [3.567596, 6.214607, 1.751532], [7.374474, 4.901913, 3.546323], [4.805882, -0.109802, 3.775624], [9.868002, 5.1135, 3.570162], [4.970826, 4.944797, 3.570162], [2.230059, -0.149214, 3.546323], [3.086188, -0.419563, 12.79034], [7.644823, 5.758042, 12.79034], [4.496121, 1.609892, 12.79034], [3.991676, 5.2544, 12.789539], [6.070472, 3.683967, 13.009875], [4.805882, -0.109802, 11.000548], [6.85658, -1.624023, 11.068522], [3.789243, 6.997424, 11.066546], [5.820841, 5.427039, 11.068522], [2.755184, 1.404419, 11.068522], [4.064064, 5.209474, 9.270821], [6.070472, 3.683967, 9.276195], [3.021934, -0.364014, 9.279933], [7.589274, 5.693788, 9.279933], [4.55167, 1.674147, 9.279933], [5.827665, 5.442228, 7.483811], [7.803698, 3.938886, 7.48527], [4.805882, -0.109802, 7.548321], [6.841391, -1.6172, 7.483811], [3.796212, 7.009101, 7.48527], [7.619513, 5.759906, 5.729923], [4.521432, 1.608029, 5.729923], [4.052166, 5.249733, 5.782907], [6.070472, 3.683967, 5.522754], [3.088051, -0.394253, 5.729923]]}}, {"cell": "Σ5(100) twist boundary with one Sb", "site": "in place of one Cu, 0.2 Å from site 4, 12 neighbours at 2.68–2.72 Å and the next at 3.53", "energy_from_the_grain_eV": -0.794, "k_mesh": [4, 4, 2], "energy_eV": -662984.4460886177, "stress_GPa": [[0.1757, 0.0, 0.0], [0.0, 0.1757, -0.0], [0.0, -0.0, -1.1177]], "total_site_moment_bohr_magnetons": 0.0, "start_made_by": "relaxation in the learned potential PET-OMat", "start_angstrom": {"symbols": ["Cu", "Cu", "Cu", "Cu", "Cu", "Cu", "Cu", "Cu", "Cu", "Cu", "Cu", "Cu", "Cu", "Cu", "Cu", "Cu", "Cu", "Cu", "Cu", "Cu", "Cu", "Cu", "Cu", "Cu", "Cu", "Cu", "Cu", "Cu", "Cu", "Cu", "Cu", "Cu", "Cu", "Cu", "Cu", "Cu", "Cu", "Cu", "Cu", "Cu", "Cu", "Cu", "Cu", "Cu", "Cu", "Cu", "Cu", "Cu", "Cu", "Cu", "Cu", "Cu", "Cu", "Cu", "Cu", "Cu", "Cu", "Cu", "Cu", "Cu", "Cu", "Cu", "Cu", "Cu", "Cu", "Cu", "Cu", "Cu", "Cu", "Cu", "Cu", "Cu", "Cu", "Cu", "Cu", "Cu", "Cu", "Cu", "Cu", "Cu", "Cu", "Cu", "Cu", "Cu", "Cu", "Cu", "Cu", "Cu", "Cu", "Cu", "Cu", "Cu", "Sb", "Cu", "Cu", "Cu", "Cu", "Cu", "Cu", "Cu"], "cell": [[7.587539, -2.52918, 0.0], [2.52918, 7.587539, 0.0], [0.0, 0.0, 18.470154]], "positions": [[7.258191, 2.405379, 14.972722], [2.290702, 2.342508, 14.972722], [2.276703, 4.948559, 14.747714], [9.850242, 5.025429, 14.972722], [7.409703, -0.098695, 14.973909], [8.621526, 3.664844, 16.693056], [3.519419, 3.703093, 16.693056], [6.050804, 1.132828, 16.69991], [1.012113, 1.154789, 16.765848], [8.618776, 1.176663, 16.693056], [9.85645, 4.935929, 0.017817], [7.333076, -0.098346, 0.017918], [7.347692, 2.411587, 0.017817], [2.284495, 2.432009, 0.017817], [2.276703, 4.948559, 0.022781], [1.012113, 1.154789, 1.762464], [8.616476, 1.170094, 1.819485], [8.614957, 3.667145, 1.819485], [3.525987, 3.700793, 1.819485], [6.073134, 1.158575, 1.793272], [2.261432, 2.375192, 3.532135], [2.276703, 4.948559, 3.766721], [4.775875, 2.483606, 3.602612], [7.399289, -0.079793, 3.602612], [7.290875, 2.43465, 3.532135], [8.144038, 2.120577, 12.826128], [2.575504, 3.228355, 12.826128], [9.56544, 4.139583, 12.826128], [6.524425, 0.203023, 12.829211], [1.012113, 1.154789, 13.046802], [2.276703, 4.948559, 11.038775], [4.320927, 3.428802, 11.104373], [6.318089, 1.943879, 11.099553], [8.344485, 0.375155, 11.104373], [7.820017, 3.939136, 11.104373], [6.606571, 0.16363, 9.30218], [1.012113, 1.154789, 9.313485], [8.094382, 2.183173, 9.3032], [2.512908, 3.178699, 9.3032], [9.628036, 4.189239, 9.3032], [8.289316, 0.412728, 7.446658], [2.651931, 1.461675, 7.508152], [2.276703, 4.948559, 7.5507], [4.283353, 3.373633, 7.446658], [6.377358, 2.04415, 7.508152], [2.480288, 3.252592, 5.72538], [9.660656, 4.115345, 5.72538], [6.049121, 1.149345, 5.264502], [1.012113, 1.154789, 5.515836], [8.168275, 2.215793, 5.72538], [2.202061, -0.120906, 14.973909], [7.346168, 4.873917, 14.973909], [4.805882, -0.109801, 14.751777], [4.794777, 2.49402, 14.973909], [4.882753, 4.962558, 14.972722], [3.563253, 1.135121, 16.69991], [6.048511, -1.354722, 16.69991], [3.522168, 6.191275, 16.693056], [6.070472, 3.683969, 16.765848], [6.090141, 6.235109, 16.69991], [4.794428, 2.417393, 0.017918], [4.793253, 4.956351, 0.017817], [2.278689, -0.121255, 0.017918], [7.346517, 4.950545, 0.017918], [4.805882, -0.109801, 0.035375], [6.070472, 3.683969, 1.762464], [6.067811, 6.209363, 1.793272], [3.537507, 1.157451, 1.793272], [6.074258, -1.377052, 1.793272], [3.524469, 6.197843, 1.819485], [7.36507, 4.884331, 3.602612], [4.805882, -0.109801, 3.510582], [9.879513, 4.992745, 3.532135], [4.850069, 4.933288, 3.532135], [2.212475, -0.139808, 3.602612], [3.08734, -0.422625, 12.829211], [7.647886, 5.759196, 12.829211], [4.493058, 1.608742, 12.829211], [3.996907, 5.24736, 12.826128], [6.070472, 3.683969, 13.046802], [4.805882, -0.109801, 11.039241], [6.859562, -1.622007, 11.099553], [3.79646, 6.992783, 11.104373], [5.822856, 5.424059, 11.099553], [2.752203, 1.402406, 11.099553], [4.046563, 5.184764, 9.3032], [6.070472, 3.683969, 9.313485], [3.005193, -0.383231, 9.30218], [7.608493, 5.677049, 9.30218], [4.532452, 1.690888, 9.30218], [5.763587, 5.323787, 7.508152], [7.857591, 3.994304, 7.446658], [4.805882, -0.109801, 7.286597], [6.959833, -1.681276, 7.508152], [3.851628, 6.955209, 7.446658], [8.594208, 6.2345, 5.264502], [3.546736, 1.133438, 5.264502], [3.972669, 5.152144, 5.72538], [6.070472, 3.683969, 5.515836], [3.562644, -1.368947, 5.264502]]}, "relaxed_by_dft_angstrom": {"symbols": ["Cu", "Cu", "Cu", "Cu", "Cu", "Cu", "Cu", "Cu", "Cu", "Cu", "Cu", "Cu", "Cu", "Cu", "Cu", "Cu", "Cu", "Cu", "Cu", "Cu", "Cu", "Cu", "Cu", "Cu", "Cu", "Cu", "Cu", "Cu", "Cu", "Cu", "Cu", "Cu", "Cu", "Cu", "Cu", "Cu", "Cu", "Cu", "Cu", "Cu", "Cu", "Cu", "Cu", "Cu", "Cu", "Cu", "Cu", "Cu", "Cu", "Cu", "Cu", "Cu", "Cu", "Cu", "Cu", "Cu", "Cu", "Cu", "Cu", "Cu", "Cu", "Cu", "Cu", "Cu", "Cu", "Cu", "Cu", "Cu", "Cu", "Cu", "Cu", "Cu", "Cu", "Cu", "Cu", "Cu", "Cu", "Cu", "Cu", "Cu", "Cu", "Cu", "Cu", "Cu", "Cu", "Cu", "Cu", "Cu", "Cu", "Cu", "Cu", "Cu", "Sb", "Cu", "Cu", "Cu", "Cu", "Cu", "Cu", "Cu"], "cell": [[7.587539, -2.52918, 0.0], [2.52918, 7.587539, 0.0], [0.0, 0.0, 18.470154]], "positions": [[7.2579, 2.403429, 14.975161], [2.292652, 2.342217, 14.975161], [2.276703, 4.948559, 14.750399], [9.848292, 5.02572, 14.975161], [7.408872, -0.100304, 14.974634], [8.619709, 3.664674, 16.69108], [3.521235, 3.703263, 16.69108], [6.049599, 1.132431, 16.702159], [1.012113, 1.154789, 16.768336], [8.618946, 1.174846, 16.69108], [9.855285, 4.935116, 0.015127], [7.334197, -0.096037, 0.017797], [7.348505, 2.410422, 0.015127], [2.285659, 2.432822, 0.015127], [2.276703, 4.948559, 0.016452], [1.012113, 1.154789, 1.757105], [8.618016, 1.16981, 1.815533], [8.614673, 3.665605, 1.815533], [3.526272, 3.702333, 1.815533], [6.074404, 1.16198, 1.79103], [2.260901, 2.375644, 3.533037], [2.276703, 4.948559, 3.763137], [4.778618, 2.478966, 3.588852], [7.394649, -0.082536, 3.588852], [7.291327, 2.43518, 3.533037], [8.141474, 2.129429, 12.828719], [2.566652, 3.225791, 12.828719], [9.574292, 4.142147, 12.828719], [6.525076, 0.20661, 12.832], [1.012113, 1.154789, 13.045688], [2.276703, 4.948559, 11.039778], [4.312887, 3.427859, 11.107129], [6.313563, 1.945546, 11.103708], [8.343542, 0.383195, 11.107129], [7.828058, 3.940079, 11.107129], [6.609532, 0.168962, 9.308391], [1.012113, 1.154789, 9.318597], [8.090925, 2.187861, 9.304371], [2.508221, 3.175242, 9.304371], [9.632724, 4.192696, 9.304371], [8.292674, 0.415408, 7.456551], [2.645338, 1.46079, 7.503987], [2.276703, 4.948559, 7.556267], [4.280674, 3.376991, 7.456551], [6.376473, 2.050744, 7.503987], [2.478621, 3.253074, 5.728829], [9.662323, 4.114864, 5.728829], [6.048656, 1.148759, 5.254675], [1.012113, 1.154789, 5.510982], [8.168757, 2.21746, 5.728829], [2.202892, -0.119298, 14.974634], [7.344559, 4.874748, 14.974634], [4.805882, -0.109801, 14.750226], [4.796385, 2.493189, 14.974634], [4.883044, 4.964508, 14.975161], [3.56365, 1.133916, 16.702159], [6.048114, -1.353517, 16.702159], [3.521998, 6.193091, 16.69108], [6.070472, 3.683969, 16.768336], [6.091346, 6.235506, 16.702159], [4.792119, 2.418514, 0.017797], [4.79244, 4.957515, 0.015127], [2.277567, -0.123564, 0.017797], [7.348826, 4.949423, 0.017797], [4.805882, -0.109801, 0.040859], [6.070472, 3.683969, 1.757105], [6.06654, 6.205958, 1.79103], [3.534102, 1.158721, 1.79103], [6.077663, -1.378323, 1.79103], [3.522929, 6.198128, 1.815533], [7.362327, 4.888972, 3.588852], [4.805882, -0.109801, 3.500683], [9.880043, 4.992294, 3.533037], [4.849618, 4.932757, 3.533037], [2.217116, -0.137065, 3.588852], [3.086689, -0.426212, 12.832], [7.651473, 5.758545, 12.832], [4.489471, 1.609393, 12.832], [3.999471, 5.238508, 12.828719], [6.070472, 3.683969, 13.045688], [4.805882, -0.109801, 11.042605], [6.861229, -1.617481, 11.103708], [3.797403, 6.984743, 11.107129], [5.827382, 5.422392, 11.103708], [2.750536, 1.39788, 11.103708], [4.05002, 5.180077, 9.304371], [6.070472, 3.683969, 9.318597], [3.002233, -0.388564, 9.308391], [7.613825, 5.674089, 9.308391], [4.527119, 1.693849, 9.308391], [5.764471, 5.317194, 7.503987], [7.860271, 3.990947, 7.456551], [4.805882, -0.109801, 7.294923], [6.966427, -1.680392, 7.503987], [3.848271, 6.95253, 7.456551], [8.593622, 6.234964, 5.254675], [3.547322, 1.132973, 5.254675], [3.972188, 5.150477, 5.728829], [6.070472, 3.683969, 5.510982], [3.563108, -1.368361, 5.254675]]}}, {"cell": "Σ5(100) twist boundary with one Sb", "site": "in place of one Cu, 0.2 Å from site 1, with like sites only 2.35 Å apart, 11 neighbours at 2.49–2.98 Å and the next at 3.27", "energy_from_the_grain_eV": -0.658, "k_mesh": [4, 4, 2], "energy_eV": -662984.3123391225, "stress_GPa": [[0.5798, -0.1018, 0.0265], [-0.1018, 0.5887, -0.3521], [0.0265, -0.3521, -1.0925]], "total_site_moment_bohr_magnetons": 0.0, "start_made_by": "relaxation in the learned potential PET-OMat", "start_angstrom": {"symbols": ["Cu", "Cu", "Cu", "Cu", "Cu", "Cu", "Cu", "Cu", "Cu", "Cu", "Cu", "Cu", "Cu", "Cu", "Cu", "Cu", "Cu", "Cu", "Cu", "Cu", "Cu", "Cu", "Cu", "Cu", "Cu", "Cu", "Cu", "Cu", "Cu", "Cu", "Cu", "Cu", "Cu", "Cu", "Cu", "Cu", "Cu", "Cu", "Cu", "Cu", "Cu", "Cu", "Cu", "Cu", "Cu", "Cu", "Cu", "Cu", "Cu", "Cu", "Cu", "Cu", "Cu", "Sb", "Cu", "Cu", "Cu", "Cu", "Cu", "Cu", "Cu", "Cu", "Cu", "Cu", "Cu", "Cu", "Cu", "Cu", "Cu", "Cu", "Cu", "Cu", "Cu", "Cu", "Cu", "Cu", "Cu", "Cu", "Cu", "Cu", "Cu", "Cu", "Cu", "Cu", "Cu", "Cu", "Cu", "Cu", "Cu", "Cu", "Cu", "Cu", "Cu", "Cu", "Cu", "Cu", "Cu", "Cu", "Cu", "Cu"], "cell": [[7.587539, -2.52918, 0.0], [2.52918, 7.587539, 0.0], [0.0, 0.0, 18.470154]], "positions": [[7.370982, 2.524259, 14.987325], [2.086616, 2.551787, 14.981237], [2.302643, 5.076312, 14.75526], [9.822825, 5.135702, 14.909284], [7.306384, 0.017535, 14.959994], [8.632134, 3.792586, 16.727223], [3.476343, 3.88253, 16.728998], [6.017793, 1.246712, 16.716906], [0.94767, 1.283836, 16.78196], [8.561649, 1.298555, 16.762304], [9.830435, 5.064586, 0.05389], [7.279028, 0.023562, 0.055971], [7.305829, 2.539557, 0.052969], [2.249107, 2.559091, 0.056133], [2.263729, 5.086993, 0.052254], [0.967148, 1.271626, 1.780186], [8.583363, 1.302196, 1.823881], [8.604075, 3.788915, 1.84539], [3.503805, 3.82877, 1.843852], [6.016406, 1.262512, 1.861565], [2.233188, 2.468908, 3.529652], [2.278945, 5.007157, 3.773969], [4.738003, 2.611853, 3.616217], [7.39119, 0.045395, 3.578271], [7.253367, 2.544274, 3.5566], [8.201558, 1.947787, 12.835158], [2.606006, 3.043434, 12.723257], [9.593156, 4.042874, 12.78857], [6.575056, 0.032258, 12.726229], [1.023181, 1.079982, 12.971046], [2.286451, 4.814455, 10.968609], [4.357322, 3.292397, 10.997963], [6.38246, 1.813563, 11.028461], [8.380833, 0.24614, 11.012582], [7.866315, 3.812006, 11.035255], [6.616264, 0.023801, 9.226133], [1.039097, 1.02015, 9.223164], [8.111159, 2.040064, 9.226507], [2.559476, 3.030594, 9.228641], [9.635687, 4.068175, 9.227365], [8.37776, 0.254283, 7.439972], [2.786472, 1.271915, 7.427048], [2.288422, 4.824468, 7.498883], [4.357749, 3.304402, 7.458408], [6.353296, 1.820427, 7.428342], [2.626309, 3.107309, 5.725895], [9.597591, 4.035386, 5.703939], [6.531788, 0.049256, 5.741874], [1.038166, 1.105988, 5.503268], [8.161788, 1.961443, 5.654654], [2.193797, 0.095259, 14.959535], [7.356418, 4.963707, 14.982346], [4.775821, -0.162134, 14.701923], [4.701215, 2.643096, 14.795997], [4.928919, 5.268272, 14.888955], [3.483905, 1.276333, 16.743019], [6.025842, -1.252962, 16.715343], [3.522021, 6.356464, 16.691512], [6.06647, 3.835245, 16.784887], [6.074368, 6.380266, 16.728088], [4.762741, 2.545545, 0.051211], [4.776221, 5.099699, 0.044059], [2.247476, 0.015375, 0.052665], [7.326612, 5.077675, 0.051725], [4.775633, 0.022927, 0.048025], [6.028113, 3.802198, 1.777042], [6.060713, 6.360582, 1.826027], [3.538413, 1.265451, 1.844264], [6.029335, -1.236397, 1.84538], [3.497393, 6.323249, 1.862904], [7.297336, 4.991938, 3.532316], [4.806791, -0.051295, 3.775328], [9.801031, 5.140557, 3.617177], [4.867833, 5.104753, 3.578243], [2.200477, 0.018465, 3.559345], [3.050476, -0.608604, 12.834916], [7.682687, 5.661688, 12.763725], [4.538146, 1.402261, 12.66105], [3.98533, 5.067071, 12.733206], [6.204929, 3.645891, 12.909154], [4.822429, -0.266877, 10.9421], [6.8901, -1.759651, 11.008545], [3.806231, 6.854348, 11.040793], [5.843352, 5.305527, 11.017521], [2.764411, 1.235449, 11.013502], [4.07778, 5.078872, 9.228779], [6.109342, 3.555593, 9.23194], [3.036886, -0.504619, 9.22504], [7.623208, 5.560872, 9.219964], [4.579759, 1.53697, 9.236724], [5.846162, 5.308933, 7.440725], [7.844842, 3.80118, 7.420021], [4.814192, -0.230872, 7.505012], [6.886678, -1.751454, 7.447622], [3.820689, 6.87747, 7.420055], [7.67925, 5.640154, 5.726632], [4.540762, 1.507913, 5.707448], [4.00566, 5.103301, 5.739803], [6.095417, 3.630576, 5.504645], [3.102254, -0.564479, 5.659215]]}, "relaxed_by_dft_angstrom": {"symbols": ["Cu", "Cu", "Cu", "Cu", "Cu", "Cu", "Cu", "Cu", "Cu", "Cu", "Cu", "Cu", "Cu", "Cu", "Cu", "Cu", "Cu", "Cu", "Cu", "Cu", "Cu", "Cu", "Cu", "Cu", "Cu", "Cu", "Cu", "Cu", "Cu", "Cu", "Cu", "Cu", "Cu", "Cu", "Cu", "Cu", "Cu", "Cu", "Cu", "Cu", "Cu", "Cu", "Cu", "Cu", "Cu", "Cu", "Cu", "Cu", "Cu", "Cu", "Cu", "Cu", "Cu", "Sb", "Cu", "Cu", "Cu", "Cu", "Cu", "Cu", "Cu", "Cu", "Cu", "Cu", "Cu", "Cu", "Cu", "Cu", "Cu", "Cu", "Cu", "Cu", "Cu", "Cu", "Cu", "Cu", "Cu", "Cu", "Cu", "Cu", "Cu", "Cu", "Cu", "Cu", "Cu", "Cu", "Cu", "Cu", "Cu", "Cu", "Cu", "Cu", "Cu", "Cu", "Cu", "Cu", "Cu", "Cu", "Cu", "Cu"], "cell": [[7.587539, -2.52918, 0.0], [2.52918, 7.587539, 0.0], [0.0, 0.0, 18.470154]], "positions": [[7.376393, 2.521698, 14.98622], [2.078417, 2.555078, 14.980291], [2.303236, 5.07638, 14.75691], [9.831501, 5.132416, 14.912456], [7.302679, 0.013206, 14.961744], [8.636231, 3.790547, 16.728666], [3.475568, 3.886536, 16.729276], [6.01874, 1.243377, 16.721164], [0.945541, 1.285267, 16.789689], [8.559575, 1.298557, 16.765007], [9.830945, 5.06209, 0.059154], [7.274279, 0.022113, 0.060893], [7.306734, 2.535971, 0.054596], [2.248766, 2.563241, 0.056986], [2.265815, 5.088817, 0.056173], [0.964657, 1.275249, 1.782417], [8.582985, 1.299555, 1.826379], [8.603546, 3.784361, 1.848479], [3.50578, 3.830088, 1.84471], [6.014029, 1.263007, 1.862563], [2.231711, 2.471086, 3.533012], [2.279233, 5.010525, 3.772717], [4.737282, 2.60872, 3.614364], [7.387388, 0.042953, 3.579409], [7.252852, 2.540847, 3.555802], [8.202763, 1.944828, 12.831036], [2.607055, 3.047002, 12.719682], [9.587458, 4.042371, 12.790092], [6.575005, 0.030453, 12.725016], [1.020958, 1.077604, 12.966701], [2.288068, 4.815427, 10.961141], [4.356844, 3.293065, 10.994152], [6.384815, 1.811404, 11.025271], [8.381597, 0.245151, 11.008647], [7.867301, 3.811477, 11.035087], [6.619854, 0.025304, 9.222023], [1.039067, 1.018635, 9.219781], [8.110313, 2.041802, 9.22335], [2.559873, 3.027218, 9.228036], [9.634213, 4.070021, 9.222556], [8.379807, 0.255756, 7.439124], [2.788257, 1.270335, 7.426149], [2.289483, 4.823031, 7.500333], [4.358115, 3.305134, 7.46223], [6.352638, 1.820027, 7.427767], [2.630207, 3.107762, 5.726814], [9.599175, 4.03536, 5.706751], [6.532602, 0.049888, 5.742404], [1.039629, 1.104399, 5.504046], [8.162616, 1.963405, 5.654936], [2.19723, 0.100533, 14.962141], [7.361889, 4.962555, 14.979323], [4.769679, -0.163816, 14.709908], [4.701237, 2.643823, 14.798189], [4.937994, 5.276894, 14.885479], [3.479507, 1.278633, 16.748483], [6.024861, -1.256457, 16.718022], [3.526139, 6.359068, 16.692164], [6.071166, 3.835317, 16.78912], [6.075555, 6.382312, 16.73158], [4.761379, 2.545197, 0.050692], [4.777477, 5.102068, 0.04332], [2.246356, 0.016821, 0.057709], [7.330826, 5.074831, 0.053332], [4.77317, 0.022791, 0.051982], [6.027959, 3.801549, 1.776299], [6.062104, 6.356629, 1.828046], [3.532278, 1.266731, 1.843972], [6.027041, -1.240449, 1.848937], [3.500927, 6.326154, 1.865061], [7.29633, 4.987048, 3.535374], [4.802278, -0.04845, 3.773004], [9.801342, 5.136774, 3.617812], [4.868008, 5.103586, 3.579856], [2.201559, 0.018215, 3.558733], [3.049341, -0.607496, 12.83378], [7.679033, 5.667011, 12.763411], [4.54111, 1.400856, 12.651787], [3.983334, 5.070323, 12.729095], [6.203012, 3.649152, 12.900753], [4.823136, -0.2672, 10.935029], [6.887603, -1.75934, 11.004278], [3.801138, 6.855822, 11.039135], [5.840596, 5.307725, 11.014593], [2.762862, 1.234214, 11.013289], [4.078618, 5.080941, 9.226223], [6.110387, 3.555717, 9.23107], [3.033145, -0.504883, 9.222835], [7.622624, 5.558537, 9.218668], [4.579774, 1.536856, 9.23555], [5.847391, 5.309634, 7.439146], [7.84546, 3.802357, 7.417335], [4.814899, -0.232521, 7.507509], [6.886298, -1.749513, 7.446034], [3.819292, 6.876096, 7.418044], [7.680119, 5.642502, 5.723814], [4.543329, 1.509661, 5.709909], [4.007195, 5.102957, 5.739865], [6.094072, 3.625455, 5.50599], [3.102226, -0.562219, 5.660076]]}}], "run_times": ["r²SCAN equation of state in the DFT code (1 atoms): 16 s on 16 vCPUs (Intel Xeon).", "vibrations with the learned potential PET-OMat (108 atoms): 66 s on 16 vCPUs (Intel Xeon).", "search for sites, and vibrations, with the learned potential PET-OMat, 4 runs (88 to 108 atoms): 122 to 236 s each on 16 vCPUs (AMD EPYC, Intel Xeon).", "r²SCAN relaxation, 14 runs (88 to 108 atoms): 35 to 488 s each on 16 vCPUs (AMD EPYC, Intel Xeon).", "search for the boundary's structure with the learned potential PET-OMat, 3 runs (88 to 100 atoms): 44 to 54 s each on 16 vCPUs (Intel Xeon)."]}